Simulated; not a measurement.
{"material": "Ag in W at 800 K", "family": "solutes at the grain boundaries of liners, plugs and other chip metals", "design": {"metal": "W", "solute": "Ag", "kelvin": 800}, "subject": "A solute's segregation to high-angle grain boundaries of a metal", "method": "The DFT code: r²SCAN with PAW at 420 eV and Gaussian smearing of 0.2 eV, extrapolated to none, with spin where the host is Co, and a starting spin on solutes that may keep one. One solute lies in a crystal of 96 to 128 atoms, or at one of three high-angle boundaries in a periodic bicrystal of 80 to 112. The learned potential PET-OMat (or PET-MAD, for Ti, and for O and F in Co, Mo and W) picks up to four sites at each, and DFT relaxes them. The boundaries' widths, the harmonic vibrations and the thermal expansion come from such a potential. White and Coghlan's isotherm combines the sites. Each energy is corrected, from DFT's stress, for the strain that the cell would release if the grain could swell or the boundary widen. The boundary's stiffness is the potential's.", "check_against_measurements": {"summary": "No usable free energy of one solute was found measured in any of these metals, so the checks are on others. On fourteen pairs in Cu, Ni, Al, Pt and Nb, the change between two solutes was 0.28 eV off, against 0.46 for predicting no change, and on ten in Fe it was 0.55 against 0.35, mostly since P and S were 1.1 and 0.7 eV too strong, with nearly every large change in the right direction. The measured values were about 0.6 of ours, so the error grows with the strength. Four pairs in hcp metals were checked, which is too few for a verdict. Ca and Y in Mg (−0.37 and −0.25 eV) were near the −0.32 and −0.27 that we derived from single boundaries' profiles (Mouhib 2024, whose own value from the peak is about −0.16, and Robson 2016). Co and Cr in Zr were too strong by 1.2 and 0.5 eV, against tracer diffusion's −0.07 and 0 (Corvalán Moya 2007), and the cause is unchecked. In an as-grown Ru film, which needn't be at equilibrium, one impurity that segregates in our calculation wasn't enriched at the boundaries (Wang and co-workers). Nothing checks the deepest site or the added volume, and the clean boundaries' energies, which the reports print, failed a check against hot metals, by threefold in W and Mo.", "properties": {"free energy of segregation to the boundaries": {"bar": "unchecked", "least_change_taken_as_resolved": "0.7 eV"}}, "failed": {"a clean boundary's energy": "an error in a change of 0.60 in the logarithm, against a bar of 0.30 and 0.50 for predicting no change"}}, "limits": "Three ordered boundaries stand for a polycrystal's. The sites fill independently, so solutes neither attract nor repel one another, beyond their own images 5 to 10 Å away. Whether the solute would dissolve or precipitate isn't tested. A site is set aside if the boundary rebuilds around it and stays so without the solute. In the small cell one grain can slide about 1 Å towards a solute. Such sites are kept, and their number is rough. A solute with no preference comes out near −0.05 eV, since the sites that are counted can make several monolayers. The boundaries in Ti, hcp Co and Au include twins or other boundaries of low energy, since some that are more general rebuild in the potential. r²SCAN in the DFT code gives hcp Co a fault of −75 mJ/m², against a measured 27 (Korner 1983), and magnetises Pd, which is held nonmagnetic here. The causes are unchecked. A solute with spin starts from one state in each cell, and no lower one is sought. In test cells of non-magnetic metals, of which only Cu's had a grain boundary, other starts lowered none by more than 0.13 eV, except Co in Au (0.7 eV). At the twist boundaries of Ti and hcp Co, the k-mesh lacks some of the cell's symmetry along its long axis, which the DFT code may warn of. The effect wasn't measured.", "values": [{"property": "volume that one dissolved atom adds", "value": 0.977, "unit": "Å³"}, {"property": "free energy of segregation to the boundaries", "value": -1.329, "unit": "eV"}, {"property": "segregation energy at the deepest site that was calculated", "value": -1.715, "unit": "eV"}], "free_energy_of_segregation_eV_by_kelvin": {"400": -1.443, "500": -1.412, "600": -1.383, "700": -1.356, "800": -1.329, "900": -1.302}, "report": "W is bcc here, with a = 3.169 Å and a bulk modulus of 320 GPa.\nIn the grain, Ag (in place of one W, 14 neighbours at 2.79–3.14 Å and the next at 4.49) changes the volume by +0.98 Å³, or +6% of one W atom's. The learned potential PET-OMat relaxed that cell, and r²SCAN relaxed it further.\nThe energy to move one Ag from the grain to each site, without vibrations, so that a negative one attracts it. The learned potential PET-OMat picked and first relaxed these sites, and r²SCAN in the DFT code relaxed them further wherever its forces asked for that. A site's number names a place in that clean boundary, and is the same for every solute in this metal. Its count can take in other sites that are nearly alike.\n  Σ3(111) tilt, clean 2.58 J/m² at 0 K:\n    -1.36 eV, counted as 5.7 sites/nm² (in place of one W, 0.0 Å from site 3, 14 neighbours at 2.90–3.24 Å and the next at 4.48)\n    -0.99 eV, counted as 11.5 sites/nm² (in place of one W, 0.4 Å from site 2, 10 neighbours at 2.68–3.15 Å and the next at 3.42)\n    -0.80 eV, counted as 11.5 sites/nm² (in place of one W, 0.1 Å from site 1, with like sites only 2.49 Å apart, 11 neighbours at 2.52–2.99 Å and the next at 4.18)\n  Σ5(310) tilt, clean 2.38 J/m² at 0 K:\n    -0.84 eV, counted as 12.6 sites/nm² (in place of one W, 0.1 Å from site 1, with like sites only 2.57 Å apart, 13 neighbours at 2.60–3.55 Å and the next at 4.07)\n    -0.79 eV, counted as 6.3 sites/nm² (in place of one W, 0.2 Å from site 2, 14 neighbours at 2.68–3.42 Å and the next at 4.10)\n    -0.59 eV, counted as 12.6 sites/nm² (in place of one W, 0.1 Å from site 3, 13 neighbours at 2.72–3.24 Å and the next at 4.07)\n  Σ5(210) tilt, clean 2.93 J/m² at 0 K:\n    -1.72 eV, counted as 4.5 sites/nm² (in place of one W, 0.1 Å from site 1, 12 neighbours at 2.59–3.30 Å and the next at 3.94)\n    -1.71 eV, counted as 4.5 sites/nm² (in place of one W, 0.0 Å from site 4, 12 neighbours at 2.60–3.26 Å and the next at 4.02)\n    -1.59 eV, counted as 4.5 sites/nm² (in place of one W, 0.3 Å from site 10, with like sites only 2.83 Å apart, 14 neighbours at 2.76–3.47 Å and the next at 4.22)\n    Sites set aside, since the metal stayed rebuilt in the potential once the solute was gone: 2.\nTo the three boundaries together, at 800 K and a quarter of a monolayer, the free energy of segregation is -1.33 eV. It would be -1.50 without the vibrations and thermal expansion, which are the learned potential's, on the structures that it relaxed.", "cells": [{"cell": "clean grain", "k_mesh": [6, 6, 6], "energy_eV": -1330853.9643856292, "stress_GPa": [[0.0317, 0.0, -0.0], [0.0, 0.0317, 0.0], [-0.0, 0.0, 0.0317]], "total_site_moment_bohr_magnetons": 0.0, "start_made_by": "the ideal lattice", "start_angstrom": {"symbols": ["W", "W", "W", "W", "W", "W", "W", "W", "W", "W", "W", "W", "W", "W", "W", "W", "W", "W", "W", "W", "W", "W", "W", "W", "W", "W", "W", "W", "W", "W", "W", "W", "W", "W", "W", "W", "W", "W", "W", "W", "W", "W", "W", "W", "W", "W", "W", "W", "W", "W", "W", "W", "W", "W", "W", "W", "W", "W", "W", "W", "W", "W", "W", "W", "W", "W", "W", "W", "W", "W", "W", "W", "W", "W", "W", "W", "W", "W", "W", "W", "W", "W", "W", "W", "W", "W", "W", "W", "W", "W", "W", "W", "W", "W", "W", "W", "W", "W", "W", "W", "W", "W", "W", "W", "W", "W", "W", "W", "W", "W", "W", "W", "W", "W", "W", "W", "W", "W", "W", "W", "W", "W", "W", "W", "W", "W", "W", "W"], "cell": [[12.6752, 0.0, 0.0], [0.0, 12.6752, 0.0], [0.0, 0.0, 12.6752]], "positions": [[0.0, 0.0, 0.0], [1.5844, 1.5844, 1.5844], [0.0, 0.0, 3.1688], [1.5844, 1.5844, 4.7532], [0.0, 0.0, 6.3376], [1.5844, 1.5844, 7.922], [0.0, 0.0, 9.5064], [1.5844, 1.5844, 11.0908], [0.0, 3.1688, 0.0], [1.5844, 4.7532, 1.5844], [0.0, 3.1688, 3.1688], [1.5844, 4.7532, 4.7532], [0.0, 3.1688, 6.3376], [1.5844, 4.7532, 7.922], [0.0, 3.1688, 9.5064], [1.5844, 4.7532, 11.0908], [0.0, 6.3376, 0.0], [1.5844, 7.922, 1.5844], [0.0, 6.3376, 3.1688], [1.5844, 7.922, 4.7532], [0.0, 6.3376, 6.3376], [1.5844, 7.922, 7.922], [0.0, 6.3376, 9.5064], [1.5844, 7.922, 11.0908], [0.0, 9.5064, 0.0], [1.5844, 11.0908, 1.5844], [0.0, 9.5064, 3.1688], [1.5844, 11.0908, 4.7532], [0.0, 9.5064, 6.3376], [1.5844, 11.0908, 7.922], [0.0, 9.5064, 9.5064], [1.5844, 11.0908, 11.0908], [3.1688, 0.0, 0.0], [4.7532, 1.5844, 1.5844], [3.1688, 0.0, 3.1688], [4.7532, 1.5844, 4.7532], [3.1688, 0.0, 6.3376], [4.7532, 1.5844, 7.922], [3.1688, 0.0, 9.5064], [4.7532, 1.5844, 11.0908], [3.1688, 3.1688, 0.0], [4.7532, 4.7532, 1.5844], [3.1688, 3.1688, 3.1688], [4.7532, 4.7532, 4.7532], [3.1688, 3.1688, 6.3376], [4.7532, 4.7532, 7.922], [3.1688, 3.1688, 9.5064], [4.7532, 4.7532, 11.0908], [3.1688, 6.3376, 0.0], [4.7532, 7.922, 1.5844], [3.1688, 6.3376, 3.1688], [4.7532, 7.922, 4.7532], [3.1688, 6.3376, 6.3376], [4.7532, 7.922, 7.922], [3.1688, 6.3376, 9.5064], [4.7532, 7.922, 11.0908], [3.1688, 9.5064, 0.0], [4.7532, 11.0908, 1.5844], [3.1688, 9.5064, 3.1688], [4.7532, 11.0908, 4.7532], [3.1688, 9.5064, 6.3376], [4.7532, 11.0908, 7.922], [3.1688, 9.5064, 9.5064], [4.7532, 11.0908, 11.0908], [6.3376, 0.0, 0.0], [7.922, 1.5844, 1.5844], [6.3376, 0.0, 3.1688], [7.922, 1.5844, 4.7532], [6.3376, 0.0, 6.3376], [7.922, 1.5844, 7.922], [6.3376, 0.0, 9.5064], [7.922, 1.5844, 11.0908], [6.3376, 3.1688, 0.0], [7.922, 4.7532, 1.5844], [6.3376, 3.1688, 3.1688], [7.922, 4.7532, 4.7532], [6.3376, 3.1688, 6.3376], [7.922, 4.7532, 7.922], [6.3376, 3.1688, 9.5064], [7.922, 4.7532, 11.0908], [6.3376, 6.3376, 0.0], [7.922, 7.922, 1.5844], [6.3376, 6.3376, 3.1688], [7.922, 7.922, 4.7532], [6.3376, 6.3376, 6.3376], [7.922, 7.922, 7.922], [6.3376, 6.3376, 9.5064], [7.922, 7.922, 11.0908], [6.3376, 9.5064, 0.0], [7.922, 11.0908, 1.5844], [6.3376, 9.5064, 3.1688], [7.922, 11.0908, 4.7532], [6.3376, 9.5064, 6.3376], [7.922, 11.0908, 7.922], [6.3376, 9.5064, 9.5064], [7.922, 11.0908, 11.0908], [9.5064, 0.0, 0.0], [11.0908, 1.5844, 1.5844], [9.5064, 0.0, 3.1688], [11.0908, 1.5844, 4.7532], [9.5064, 0.0, 6.3376], [11.0908, 1.5844, 7.922], [9.5064, 0.0, 9.5064], [11.0908, 1.5844, 11.0908], [9.5064, 3.1688, 0.0], [11.0908, 4.7532, 1.5844], [9.5064, 3.1688, 3.1688], [11.0908, 4.7532, 4.7532], [9.5064, 3.1688, 6.3376], [11.0908, 4.7532, 7.922], [9.5064, 3.1688, 9.5064], [11.0908, 4.7532, 11.0908], [9.5064, 6.3376, 0.0], [11.0908, 7.922, 1.5844], [9.5064, 6.3376, 3.1688], [11.0908, 7.922, 4.7532], [9.5064, 6.3376, 6.3376], [11.0908, 7.922, 7.922], [9.5064, 6.3376, 9.5064], [11.0908, 7.922, 11.0908], [9.5064, 9.5064, 0.0], [11.0908, 11.0908, 1.5844], [9.5064, 9.5064, 3.1688], [11.0908, 11.0908, 4.7532], [9.5064, 9.5064, 6.3376], [11.0908, 11.0908, 7.922], [9.5064, 9.5064, 9.5064], [11.0908, 11.0908, 11.0908]]}, "relaxed_by_dft_angstrom": {"symbols": ["W", "W", "W", "W", "W", "W", "W", "W", "W", "W", "W", "W", "W", "W", "W", "W", "W", "W", "W", "W", "W", "W", "W", "W", "W", "W", "W", "W", "W", "W", "W", "W", "W", "W", "W", "W", "W", "W", "W", "W", "W", "W", "W", "W", "W", "W", "W", "W", "W", "W", "W", "W", "W", "W", "W", "W", "W", "W", "W", "W", "W", "W", "W", "W", "W", "W", "W", "W", "W", "W", "W", "W", "W", "W", "W", "W", "W", "W", "W", "W", "W", "W", "W", "W", "W", "W", "W", "W", "W", "W", "W", "W", "W", "W", "W", "W", "W", "W", "W", "W", "W", "W", "W", "W", "W", "W", "W", "W", "W", "W", "W", "W", "W", "W", "W", "W", "W", "W", "W", "W", "W", "W", "W", "W", "W", "W", "W", "W"], "cell": [[12.6752, 0.0, 0.0], [0.0, 12.6752, 0.0], [0.0, 0.0, 12.6752]], "positions": [[-0.0, -0.0, -0.0], [1.5844, 1.5844, 1.5844], [-0.0, -0.0, 3.1688], [1.5844, 1.5844, 4.7532], [-0.0, -0.0, 6.3376], [1.5844, 1.5844, 7.922], [-0.0, -0.0, 9.5064], [1.5844, 1.5844, 11.0908], [-0.0, 3.1688, -0.0], [1.5844, 4.7532, 1.5844], [-0.0, 3.1688, 3.1688], [1.5844, 4.7532, 4.7532], [-0.0, 3.1688, 6.3376], [1.5844, 4.7532, 7.922], [-0.0, 3.1688, 9.5064], [1.5844, 4.7532, 11.0908], [-0.0, 6.3376, -0.0], [1.5844, 7.922, 1.5844], [-0.0, 6.3376, 3.1688], [1.5844, 7.922, 4.7532], [-0.0, 6.3376, 6.3376], [1.5844, 7.922, 7.922], [-0.0, 6.3376, 9.5064], [1.5844, 7.922, 11.0908], [-0.0, 9.5064, -0.0], [1.5844, 11.0908, 1.5844], [-0.0, 9.5064, 3.1688], [1.5844, 11.0908, 4.7532], [-0.0, 9.5064, 6.3376], [1.5844, 11.0908, 7.922], [-0.0, 9.5064, 9.5064], [1.5844, 11.0908, 11.0908], [3.1688, -0.0, -0.0], [4.7532, 1.5844, 1.5844], [3.1688, -0.0, 3.1688], [4.7532, 1.5844, 4.7532], [3.1688, -0.0, 6.3376], [4.7532, 1.5844, 7.922], [3.1688, -0.0, 9.5064], [4.7532, 1.5844, 11.0908], [3.1688, 3.1688, -0.0], [4.7532, 4.7532, 1.5844], [3.1688, 3.1688, 3.1688], [4.7532, 4.7532, 4.7532], [3.1688, 3.1688, 6.3376], [4.7532, 4.7532, 7.922], [3.1688, 3.1688, 9.5064], [4.7532, 4.7532, 11.0908], [3.1688, 6.3376, -0.0], [4.7532, 7.922, 1.5844], [3.1688, 6.3376, 3.1688], [4.7532, 7.922, 4.7532], [3.1688, 6.3376, 6.3376], [4.7532, 7.922, 7.922], [3.1688, 6.3376, 9.5064], [4.7532, 7.922, 11.0908], [3.1688, 9.5064, -0.0], [4.7532, 11.0908, 1.5844], [3.1688, 9.5064, 3.1688], [4.7532, 11.0908, 4.7532], [3.1688, 9.5064, 6.3376], [4.7532, 11.0908, 7.922], [3.1688, 9.5064, 9.5064], [4.7532, 11.0908, 11.0908], [6.3376, -0.0, -0.0], [7.922, 1.5844, 1.5844], [6.3376, -0.0, 3.1688], [7.922, 1.5844, 4.7532], [6.3376, -0.0, 6.3376], [7.922, 1.5844, 7.922], [6.3376, -0.0, 9.5064], [7.922, 1.5844, 11.0908], [6.3376, 3.1688, -0.0], [7.922, 4.7532, 1.5844], [6.3376, 3.1688, 3.1688], [7.922, 4.7532, 4.7532], [6.3376, 3.1688, 6.3376], [7.922, 4.7532, 7.922], [6.3376, 3.1688, 9.5064], [7.922, 4.7532, 11.0908], [6.3376, 6.3376, -0.0], [7.922, 7.922, 1.5844], [6.3376, 6.3376, 3.1688], [7.922, 7.922, 4.7532], [6.3376, 6.3376, 6.3376], [7.922, 7.922, 7.922], [6.3376, 6.3376, 9.5064], [7.922, 7.922, 11.0908], [6.3376, 9.5064, -0.0], [7.922, 11.0908, 1.5844], [6.3376, 9.5064, 3.1688], [7.922, 11.0908, 4.7532], [6.3376, 9.5064, 6.3376], [7.922, 11.0908, 7.922], [6.3376, 9.5064, 9.5064], [7.922, 11.0908, 11.0908], [9.5064, -0.0, -0.0], [11.0908, 1.5844, 1.5844], [9.5064, -0.0, 3.1688], [11.0908, 1.5844, 4.7532], [9.5064, -0.0, 6.3376], [11.0908, 1.5844, 7.922], [9.5064, -0.0, 9.5064], [11.0908, 1.5844, 11.0908], [9.5064, 3.1688, -0.0], [11.0908, 4.7532, 1.5844], [9.5064, 3.1688, 3.1688], [11.0908, 4.7532, 4.7532], [9.5064, 3.1688, 6.3376], [11.0908, 4.7532, 7.922], [9.5064, 3.1688, 9.5064], [11.0908, 4.7532, 11.0908], [9.5064, 6.3376, -0.0], [11.0908, 7.922, 1.5844], [9.5064, 6.3376, 3.1688], [11.0908, 7.922, 4.7532], [9.5064, 6.3376, 6.3376], [11.0908, 7.922, 7.922], [9.5064, 6.3376, 9.5064], [11.0908, 7.922, 11.0908], [9.5064, 9.5064, -0.0], [11.0908, 11.0908, 1.5844], [9.5064, 9.5064, 3.1688], [11.0908, 11.0908, 4.7532], [9.5064, 9.5064, 6.3376], [11.0908, 11.0908, 7.922], [9.5064, 9.5064, 9.5064], [11.0908, 11.0908, 11.0908]]}}, {"cell": "grain with one Ag", "site": "in place of one W, 14 neighbours at 2.79–3.14 Å and the next at 4.49", "energy_from_the_grain_eV": 0.0, "k_mesh": [6, 6, 6], "energy_eV": -1328058.01840783, "stress_GPa": [[-0.1218, -0.0, -0.0], [-0.0, -0.1218, -0.0], [-0.0, -0.0, -0.1218]], "total_site_moment_bohr_magnetons": 0.0, "start_made_by": "relaxation in the learned potential PET-OMat", "start_angstrom": {"symbols": ["Ag", "W", "W", "W", "W", "W", "W", "W", "W", "W", "W", "W", "W", "W", "W", "W", "W", "W", "W", "W", "W", "W", "W", "W", "W", "W", "W", "W", "W", "W", "W", "W", "W", "W", "W", "W", "W", "W", "W", "W", "W", "W", "W", "W", "W", "W", "W", "W", "W", "W", "W", "W", "W", "W", "W", "W", "W", "W", "W", "W", "W", "W", "W", "W", "W", "W", "W", "W", "W", "W", "W", "W", "W", "W", "W", "W", "W", "W", "W", "W", "W", "W", "W", "W", "W", "W", "W", "W", "W", "W", "W", "W", "W", "W", "W", "W", "W", "W", "W", "W", "W", "W", "W", "W", "W", "W", "W", "W", "W", "W", "W", "W", "W", "W", "W", "W", "W", "W", "W", "W", "W", "W", "W", "W", "W", "W", "W", "W"], "cell": [[12.6752, 0.0, 0.0], [0.0, 12.6752, 0.0], [0.0, 0.0, 12.6752]], "positions": [[0.000457, 0.001355, 0.004553], [1.607635, 1.608533, 1.61173], [0.000457, 0.001355, 3.152274], [1.584522, 1.58542, 4.761426], [0.000457, 0.001355, 6.342153], [1.584522, 1.58542, 7.922879], [0.000457, 0.001355, 9.532031], [1.607635, 1.608533, 11.072575], [0.000457, 3.149077, 0.004553], [1.584522, 4.758229, 1.588618], [0.000457, 3.171283, 3.17448], [1.584146, 4.753997, 4.757195], [0.000457, 3.168428, 6.342153], [1.584146, 4.753997, 7.927111], [0.000457, 3.171283, 9.509825], [1.584522, 4.758229, 11.095688], [0.000457, 6.338955, 0.004553], [1.584522, 7.919682, 1.588618], [0.000457, 6.338955, 3.171626], [1.584146, 7.923913, 4.757195], [0.000457, 6.338955, 6.342153], [1.584146, 7.923913, 7.927111], [0.000457, 6.338955, 9.51268], [1.584522, 7.919682, 11.095688], [0.000457, 9.528834, 0.004553], [1.607635, 11.069378, 1.61173], [0.000457, 9.506628, 3.17448], [1.584522, 11.092491, 4.761426], [0.000457, 9.509483, 6.342153], [1.584522, 11.092491, 7.922879], [0.000457, 9.506628, 9.509825], [1.607635, 11.069378, 11.072575], [3.148179, 0.001355, 0.004553], [4.757331, 1.58542, 1.588618], [3.170385, 0.001355, 3.17448], [4.753099, 1.585045, 4.757195], [3.16753, 0.001355, 6.342153], [4.753099, 1.585045, 7.927111], [3.170385, 0.001355, 9.509825], [4.757331, 1.58542, 11.095688], [3.170385, 3.171283, 0.004553], [4.753099, 4.753997, 1.588242], [3.173147, 3.174045, 3.177242], [4.753981, 4.75488, 4.758077], [3.16899, 3.169888, 6.342153], [4.753981, 4.75488, 7.926229], [3.173147, 3.174045, 9.507063], [4.753099, 4.753997, 11.096064], [3.16753, 6.338955, 0.004553], [4.753099, 7.923913, 1.588242], [3.16899, 6.338955, 3.173085], [4.753981, 7.923031, 4.758077], [3.170518, 6.338955, 6.342153], [4.753981, 7.923031, 7.926229], [3.16899, 6.338955, 9.51122], [4.753099, 7.923913, 11.096064], [3.170385, 9.506628, 0.004553], [4.757331, 11.092491, 1.588618], [3.173147, 9.503866, 3.177242], [4.753099, 11.092866, 4.757195], [3.16899, 9.508023, 6.342153], [4.753099, 11.092866, 7.927111], [3.173147, 9.503866, 9.507063], [4.757331, 11.092491, 11.095688], [6.338057, 0.001355, 0.004553], [7.918784, 1.58542, 1.588618], [6.338057, 0.001355, 3.171626], [7.923015, 1.585045, 4.757195], [6.338057, 0.001355, 6.342153], [7.923015, 1.585045, 7.927111], [6.338057, 0.001355, 9.51268], [7.918784, 1.58542, 11.095688], [6.338057, 3.168428, 0.004553], [7.923015, 4.753997, 1.588242], [6.338057, 3.169888, 3.173085], [7.922133, 4.75488, 4.758077], [6.338057, 3.171416, 6.342153], [7.922133, 4.75488, 7.926229], [6.338057, 3.169888, 9.51122], [7.923015, 4.753997, 11.096064], [6.338057, 6.338955, 0.004553], [7.923015, 7.923913, 1.588242], [6.338057, 6.338955, 3.174613], [7.922133, 7.923031, 4.758077], [6.338057, 6.338955, 6.342153], [7.922133, 7.923031, 7.926229], [6.338057, 6.338955, 9.509692], [7.923015, 7.923913, 11.096064], [6.338057, 9.509483, 0.004553], [7.918784, 11.092491, 1.588618], [6.338057, 9.508023, 3.173085], [7.923015, 11.092866, 4.757195], [6.338057, 9.506495, 6.342153], [7.923015, 11.092866, 7.927111], [6.338057, 9.508023, 9.51122], [7.918784, 11.092491, 11.095688], [9.527936, 0.001355, 0.004553], [11.06848, 1.608533, 1.61173], [9.50573, 0.001355, 3.17448], [11.091592, 1.58542, 4.761426], [9.508584, 0.001355, 6.342153], [11.091592, 1.58542, 7.922879], [9.50573, 0.001355, 9.509825], [11.06848, 1.608533, 11.072575], [9.50573, 3.171283, 0.004553], [11.091592, 4.758229, 1.588618], [9.502968, 3.174045, 3.177242], [11.091968, 4.753997, 4.757195], [9.507125, 3.169888, 6.342153], [11.091968, 4.753997, 7.927111], [9.502968, 3.174045, 9.507063], [11.091592, 4.758229, 11.095688], [9.508584, 6.338955, 0.004553], [11.091592, 7.919682, 1.588618], [9.507125, 6.338955, 3.173085], [11.091968, 7.923913, 4.757195], [9.505597, 6.338955, 6.342153], [11.091968, 7.923913, 7.927111], [9.507125, 6.338955, 9.51122], [11.091592, 7.919682, 11.095688], [9.50573, 9.506628, 0.004553], [11.06848, 11.069378, 1.61173], [9.502968, 9.503866, 3.177242], [11.091592, 11.092491, 4.761426], [9.507125, 9.508023, 6.342153], [11.091592, 11.092491, 7.922879], [9.502968, 9.503866, 9.507063], [11.06848, 11.069378, 11.072575]]}, "relaxed_by_dft_angstrom": {"symbols": ["Ag", "W", "W", "W", "W", "W", "W", "W", "W", "W", "W", "W", "W", "W", "W", "W", "W", "W", "W", "W", "W", "W", "W", "W", "W", "W", "W", "W", "W", "W", "W", "W", "W", "W", "W", "W", "W", "W", "W", "W", "W", "W", "W", "W", "W", "W", "W", "W", "W", "W", "W", "W", "W", "W", "W", "W", "W", "W", "W", "W", "W", "W", "W", "W", "W", "W", "W", "W", "W", "W", "W", "W", "W", "W", "W", "W", "W", "W", "W", "W", "W", "W", "W", "W", "W", "W", "W", "W", "W", "W", "W", "W", "W", "W", "W", "W", "W", "W", "W", "W", "W", "W", "W", "W", "W", "W", "W", "W", "W", "W", "W", "W", "W", "W", "W", "W", "W", "W", "W", "W", "W", "W", "W", "W", "W", "W", "W", "W"], "cell": [[12.6752, 0.0, 0.0], [0.0, 12.6752, 0.0], [0.0, 0.0, 12.6752]], "positions": [[0.000457, 0.001355, 0.004553], [1.610385, 1.611284, 1.614481], [0.000457, 0.001355, 3.143369], [1.584953, 1.585851, 4.763103], [0.000457, 0.001355, 6.342153], [1.584953, 1.585851, 7.921203], [0.000457, 0.001355, 9.540936], [1.610385, 1.611284, 11.069825], [0.000457, 3.140172, 0.004553], [1.584953, 4.759906, 1.589048], [0.000457, 3.173733, 3.176931], [1.584039, 4.75483, 4.758028], [0.000457, 3.169537, 6.342153], [1.584039, 4.75483, 7.926278], [0.000457, 3.173733, 9.507375], [1.584953, 4.759906, 11.095257], [0.000457, 6.338955, 0.004553], [1.584953, 7.918005, 1.589048], [0.000457, 6.338955, 3.172734], [1.584039, 7.92308, 4.758028], [0.000457, 6.338955, 6.342153], [1.584039, 7.92308, 7.926278], [0.000457, 6.338955, 9.511571], [1.584953, 7.918005, 11.095257], [0.000457, 9.537739, 0.004553], [1.610385, 11.066627, 1.614481], [0.000457, 9.504177, 3.176931], [1.584953, 11.09206, 4.763103], [0.000457, 9.508374, 6.342153], [1.584953, 11.09206, 7.921203], [0.000457, 9.504177, 9.507375], [1.610385, 11.066627, 11.069825], [3.139274, 0.001355, 0.004553], [4.759007, 1.585851, 1.589048], [3.172835, 0.001355, 3.176931], [4.753932, 1.584937, 4.758028], [3.168639, 0.001355, 6.342153], [4.753932, 1.584937, 7.926278], [3.172835, 0.001355, 9.507375], [4.759007, 1.585851, 11.095257], [3.172835, 3.173733, 0.004553], [4.753932, 4.75483, 1.588134], [3.173293, 3.174191, 3.177389], [4.753743, 4.754641, 4.757839], [3.169591, 3.170489, 6.342153], [4.753743, 4.754641, 7.926467], [3.173293, 3.174191, 9.506917], [4.753932, 4.75483, 11.096171], [3.168639, 6.338955, 0.004553], [4.753932, 7.92308, 1.588134], [3.169591, 6.338955, 3.173687], [4.753743, 7.923269, 4.757839], [3.170739, 6.338955, 6.342153], [4.753743, 7.923269, 7.926467], [3.169591, 6.338955, 9.510619], [4.753932, 7.92308, 11.096171], [3.172835, 9.504177, 0.004553], [4.759007, 11.09206, 1.589048], [3.173293, 9.503719, 3.177389], [4.753932, 11.092974, 4.758028], [3.169591, 9.507421, 6.342153], [4.753932, 11.092974, 7.926278], [3.173293, 9.503719, 9.506917], [4.759007, 11.09206, 11.095257], [6.338057, 0.001355, 0.004553], [7.917107, 1.585851, 1.589048], [6.338057, 0.001355, 3.172734], [7.922182, 1.584937, 4.758028], [6.338057, 0.001355, 6.342153], [7.922182, 1.584937, 7.926278], [6.338057, 0.001355, 9.511571], [7.917107, 1.585851, 11.095257], [6.338057, 3.169537, 0.004553], [7.922182, 4.75483, 1.588134], [6.338057, 3.170489, 3.173687], [7.922371, 4.754641, 4.757839], [6.338057, 3.171637, 6.342153], [7.922371, 4.754641, 7.926467], [6.338057, 3.170489, 9.510619], [7.922182, 4.75483, 11.096171], [6.338057, 6.338955, 0.004553], [7.922182, 7.92308, 1.588134], [6.338057, 6.338955, 3.174834], [7.922371, 7.923269, 4.757839], [6.338057, 6.338955, 6.342153], [7.922371, 7.923269, 7.926467], [6.338057, 6.338955, 9.509471], [7.922182, 7.92308, 11.096171], [6.338057, 9.508374, 0.004553], [7.917107, 11.09206, 1.589048], [6.338057, 9.507421, 3.173687], [7.922182, 11.092974, 4.758028], [6.338057, 9.506274, 6.342153], [7.922182, 11.092974, 7.926278], [6.338057, 9.507421, 9.510619], [7.917107, 11.09206, 11.095257], [9.536841, 0.001355, 0.004553], [11.065729, 1.611284, 1.614481], [9.503279, 0.001355, 3.176931], [11.091162, 1.585851, 4.763103], [9.507476, 0.001355, 6.342153], [11.091162, 1.585851, 7.921203], [9.503279, 0.001355, 9.507375], [11.065729, 1.611284, 11.069825], [9.503279, 3.173733, 0.004553], [11.091162, 4.759906, 1.589048], [9.502821, 3.174191, 3.177389], [11.092076, 4.75483, 4.758028], [9.506523, 3.170489, 6.342153], [11.092076, 4.75483, 7.926278], [9.502821, 3.174191, 9.506917], [11.091162, 4.759906, 11.095257], [9.507476, 6.338955, 0.004553], [11.091162, 7.918005, 1.589048], [9.506523, 6.338955, 3.173687], [11.092076, 7.92308, 4.758028], [9.505376, 6.338955, 6.342153], [11.092076, 7.92308, 7.926278], [9.506523, 6.338955, 9.510619], [11.091162, 7.918005, 11.095257], [9.503279, 9.504177, 0.004553], [11.065729, 11.066627, 1.614481], [9.502821, 9.503719, 3.177389], [11.091162, 11.09206, 4.763103], [9.506523, 9.507421, 6.342153], [11.091162, 11.09206, 7.921203], [9.502821, 9.503719, 9.506917], [11.065729, 11.066627, 11.069825]]}}, {"cell": "clean Σ3(111) tilt boundary", "k_mesh": [5, 5, 2], "energy_eV": -998118.0298213629, "stress_GPa": [[3.2011, 0.0045, -0.0], [0.0045, 3.2063, 0.0], [-0.0, 0.0, 0.6049]], "total_site_moment_bohr_magnetons": 0.0, "start_made_by": "relaxation in the learned potential PET-OMat", "start_angstrom": {"symbols": ["W", "W", "W", "W", "W", "W", "W", "W", "W", "W", "W", "W", "W", "W", "W", "W", "W", "W", "W", "W", "W", "W", "W", "W", "W", "W", "W", "W", "W", "W", "W", "W", "W", "W", "W", "W", "W", "W", "W", "W", "W", "W", "W", "W", "W", "W", "W", "W", "W", "W", "W", "W", "W", "W", "W", "W", "W", "W", "W", "W", "W", "W", "W", "W", "W", "W", "W", "W", "W", "W", "W", "W", "W", "W", "W", "W", "W", "W", "W", "W", "W", "W", "W", "W", "W", "W", "W", "W", "W", "W", "W", "W", "W", "W", "W", "W"], "cell": [[8.96272, -0.0, -0.0], [4.48136, 7.761943, -0.0], [-2.24068, 1.293657, 22.683283]], "positions": [[3.373783, 1.951391, 17.48035], [5.614534, 3.245007, 18.725477], [7.855053, 4.538757, 19.48855], [3.374066, 1.951228, 20.377689], [5.614447, 3.245057, 21.345914], [7.854928, 4.538829, 22.229298], [1.132801, 0.657908, 0.478503], [3.373283, 1.95168, 1.361887], [5.613664, 3.245509, 2.330112], [1.132676, 0.65798, 3.219251], [3.373195, 1.95173, 3.982324], [5.613946, 3.245346, 5.227451], [5.614208, 3.245195, 16.236951], [3.373164, 4.539063, 15.473301], [3.37325, 1.951699, 14.583852], [5.613972, 3.245331, 13.614098], [3.37338, 4.538938, 12.741907], [3.373524, 1.95154, 11.819066], [5.614205, 3.245197, 10.888735], [1.132989, 0.657799, 9.965894], [3.373757, 1.951406, 9.093703], [5.614479, 3.245039, 8.123949], [1.133206, 0.657674, 7.2345], [3.373521, 1.951542, 6.47085], [5.614463, 5.832362, 17.48035], [7.855214, 7.125979, 18.725477], [10.095733, 8.419729, 19.48855], [5.614745, 5.832199, 20.377689], [7.855127, 7.126029, 21.345914], [10.095608, 8.419801, 22.229298], [3.373481, 4.538879, 0.478503], [5.613963, 5.832651, 1.361887], [7.854344, 7.126481, 2.330112], [3.373356, 4.538952, 3.219251], [5.613875, 5.832702, 3.982324], [7.854626, 7.126318, 5.227451], [7.854888, 7.126167, 16.236951], [5.613844, 8.420034, 15.473301], [5.61393, 5.83267, 14.583852], [7.854652, 7.126303, 13.614098], [5.61406, 8.419909, 12.741907], [5.614204, 5.832512, 11.819066], [7.854885, 7.126169, 10.888735], [3.373669, 4.538771, 9.965894], [5.614437, 5.832377, 9.093703], [7.855159, 7.12601, 8.123949], [3.373886, 4.538646, 7.2345], [5.614201, 5.832514, 6.47085], [-1.107577, 1.951391, 17.48035], [1.133174, 3.245007, 18.725477], [3.373693, 4.538757, 19.48855], [-1.107294, 1.951228, 20.377689], [1.133087, 3.245057, 21.345914], [3.373568, 4.538829, 22.229298], [5.614161, 0.657908, 0.478503], [7.854642, 1.95168, 1.361887], [10.095024, 3.245509, 2.330112], [5.614036, 0.65798, 3.219251], [7.854555, 1.95173, 3.982324], [10.095306, 3.245346, 5.227451], [1.132848, 3.245195, 16.236951], [7.854524, 4.539063, 15.473301], [7.85461, 1.951699, 14.583852], [1.132612, 3.245331, 13.614098], [7.85474, 4.538938, 12.741907], [7.854884, 1.95154, 11.819066], [1.132845, 3.245197, 10.888735], [5.614349, 0.657799, 9.965894], [7.855117, 1.951406, 9.093703], [1.133119, 3.245039, 8.123949], [5.614566, 0.657674, 7.2345], [7.854881, 1.951542, 6.47085], [1.133103, 5.832362, 17.48035], [3.373854, 7.125979, 18.725477], [5.614373, 8.419729, 19.48855], [1.133386, 5.832199, 20.377689], [3.373767, 7.126029, 21.345914], [5.614248, 8.419801, 22.229298], [7.854841, 4.538879, 0.478503], [10.095322, 5.832651, 1.361887], [12.335704, 7.126481, 2.330112], [7.854716, 4.538952, 3.219251], [10.095235, 5.832702, 3.982324], [12.335986, 7.126318, 5.227451], [3.373528, 7.126167, 16.236951], [10.095204, 8.420034, 15.473301], [10.09529, 5.83267, 14.583852], [3.373292, 7.126303, 13.614098], [10.09542, 8.419909, 12.741907], [10.095564, 5.832512, 11.819066], [3.373525, 7.126169, 10.888735], [7.855029, 4.538771, 9.965894], [10.095797, 5.832377, 9.093703], [3.373799, 7.12601, 8.123949], [7.855245, 4.538646, 7.2345], [10.095561, 5.832514, 6.47085]]}, "relaxed_by_dft_angstrom": {"symbols": ["W", "W", "W", "W", "W", "W", "W", "W", "W", "W", "W", "W", "W", "W", "W", "W", "W", "W", "W", "W", "W", "W", "W", "W", "W", "W", "W", "W", "W", "W", "W", "W", "W", "W", "W", "W", "W", "W", "W", "W", "W", "W", "W", "W", "W", "W", "W", "W", "W", "W", "W", "W", "W", "W", "W", "W", "W", "W", "W", "W", "W", "W", "W", "W", "W", "W", "W", "W", "W", "W", "W", "W", "W", "W", "W", "W", "W", "W", "W", "W", "W", "W", "W", "W", "W", "W", "W", "W", "W", "W", "W", "W", "W", "W", "W", "W"], "cell": [[8.96272, 0.0, 0.0], [4.48136, 7.761943, 0.0], [-2.24068, 1.293657, 22.683283]], "positions": [[3.37345, 1.951583, 17.48807], [5.614173, 3.245215, 18.728719], [7.8549, 4.538845, 19.471028], [3.373553, 1.951524, 20.388191], [5.614162, 3.245222, 21.335154], [7.854886, 4.538853, 22.244527], [1.132843, 0.657884, 0.463274], [3.373567, 1.951516, 1.372647], [5.614177, 3.245213, 2.31961], [1.132829, 0.657892, 3.236773], [3.373556, 1.951522, 3.979082], [5.61428, 3.245154, 5.219731], [5.614155, 3.245226, 16.237531], [3.373458, 4.538893, 15.479676], [3.373469, 1.951572, 14.577424], [5.614112, 3.245251, 13.626086], [3.373487, 4.538876, 12.730171], [3.373558, 1.951521, 11.828872], [5.614171, 3.245217, 10.878929], [1.132883, 0.657861, 9.97763], [3.373617, 1.951486, 9.081715], [5.614261, 3.245165, 8.130377], [1.132911, 0.657844, 7.228125], [3.373575, 1.951511, 6.47027], [5.61413, 5.832555, 17.48807], [7.854853, 7.126187, 18.728719], [10.09558, 8.419817, 19.471028], [5.614233, 5.832495, 20.388191], [7.854842, 7.126193, 21.335154], [10.095566, 8.419825, 22.244527], [3.373523, 4.538855, 0.463274], [5.614247, 5.832487, 1.372647], [7.854857, 7.126185, 2.31961], [3.373509, 4.538863, 3.236773], [5.614236, 5.832494, 3.979082], [7.85496, 7.126125, 5.219731], [7.854835, 7.126198, 16.237531], [5.614138, 8.419864, 15.479676], [5.614149, 5.832544, 14.577424], [7.854792, 7.126222, 13.626086], [5.614167, 8.419848, 12.730171], [5.614238, 5.832492, 11.828872], [7.854851, 7.126188, 10.878929], [3.373563, 4.538832, 9.97763], [5.614297, 5.832458, 9.081715], [7.854941, 7.126136, 8.130377], [3.373591, 4.538816, 7.228125], [5.614255, 5.832483, 6.47027], [-1.10791, 1.951583, 17.48807], [1.132813, 3.245215, 18.728719], [3.37354, 4.538845, 19.471028], [-1.107807, 1.951524, 20.388191], [1.132802, 3.245222, 21.335154], [3.373526, 4.538853, 22.244527], [5.614203, 0.657884, 0.463274], [7.854927, 1.951516, 1.372647], [10.095537, 3.245213, 2.31961], [5.614189, 0.657892, 3.236773], [7.854916, 1.951522, 3.979082], [10.09564, 3.245154, 5.219731], [1.132795, 3.245226, 16.237531], [7.854818, 4.538893, 15.479676], [7.854829, 1.951572, 14.577424], [1.132752, 3.245251, 13.626086], [7.854847, 4.538876, 12.730171], [7.854918, 1.951521, 11.828872], [1.132811, 3.245217, 10.878929], [5.614243, 0.657861, 9.97763], [7.854977, 1.951486, 9.081715], [1.132901, 3.245165, 8.130377], [5.614271, 0.657844, 7.228125], [7.854935, 1.951511, 6.47027], [1.13277, 5.832555, 17.48807], [3.373493, 7.126187, 18.728719], [5.61422, 8.419817, 19.471028], [1.132873, 5.832495, 20.388191], [3.373482, 7.126193, 21.335154], [5.614206, 8.419825, 22.244527], [7.854883, 4.538855, 0.463274], [10.095607, 5.832487, 1.372647], [12.336217, 7.126185, 2.31961], [7.854869, 4.538863, 3.236773], [10.095596, 5.832494, 3.979082], [12.33632, 7.126125, 5.219731], [3.373475, 7.126198, 16.237531], [10.095498, 8.419864, 15.479676], [10.095509, 5.832544, 14.577424], [3.373432, 7.126222, 13.626086], [10.095527, 8.419848, 12.730171], [10.095598, 5.832492, 11.828872], [3.373491, 7.126188, 10.878929], [7.854923, 4.538832, 9.97763], [10.095657, 5.832458, 9.081715], [3.373581, 7.126136, 8.130377], [7.854951, 4.538816, 7.228125], [10.095615, 5.832483, 6.47027]]}}, {"cell": "Σ3(111) tilt boundary with one Ag", "site": "in place of one W, 0.0 Å from site 3, 14 neighbours at 2.90–3.24 Å and the next at 4.48", "energy_from_the_grain_eV": -1.36, "k_mesh": [5, 5, 2], "energy_eV": -995323.4432601256, "stress_GPa": [[2.8705, 0.0024, -0.0035], [0.0024, 2.8733, 0.002], [-0.0035, 0.002, 0.9132]], "total_site_moment_bohr_magnetons": 0.0, "start_made_by": "relaxation in the learned potential PET-OMat", "start_angstrom": {"symbols": ["W", "W", "W", "W", "W", "W", "W", "W", "W", "W", "W", "W", "W", "W", "W", "W", "W", "W", "W", "W", "W", "W", "W", "W", "W", "W", "W", "W", "W", "W", "W", "W", "W", "W", "W", "W", "W", "W", "W", "W", "W", "W", "W", "W", "W", "W", "W", "W", "W", "W", "W", "W", "W", "W", "W", "W", "W", "W", "W", "Ag", "W", "W", "W", "W", "W", "W", "W", "W", "W", "W", "W", "W", "W", "W", "W", "W", "W", "W", "W", "W", "W", "W", "W", "W", "W", "W", "W", "W", "W", "W", "W", "W", "W", "W", "W", "W"], "cell": [[8.96272, 0.0, 0.0], [4.48136, 7.761943, 0.0], [-2.24068, 1.293657, 22.683283]], "positions": [[3.374917, 1.955177, 17.492618], [5.615906, 3.248448, 18.733203], [7.85646, 4.542386, 19.47349], [3.375474, 1.954857, 20.391661], [5.615907, 3.248606, 21.338938], [7.856738, 4.542225, 22.243523], [1.134806, 0.664729, 0.46768], [3.380346, 1.952044, 1.372991], [5.616321, 3.262435, 2.31341], [1.13456, 0.668133, 3.262185], [3.420844, 1.928662, 3.966007], [5.615991, 3.260576, 5.224394], [5.613925, 3.24997, 16.242797], [3.373259, 4.543506, 15.485345], [3.373697, 1.955881, 14.584095], [5.614255, 3.249902, 13.631634], [3.373196, 4.542855, 12.736092], [3.373856, 1.955791, 11.834424], [5.614414, 3.253701, 10.885458], [1.133116, 0.665793, 9.982832], [3.37885, 1.952906, 9.090446], [5.614281, 3.263015, 8.14693], [1.132536, 0.668791, 7.213199], [3.417346, 1.930682, 6.491939], [5.615362, 5.836285, 17.49302], [7.856766, 7.129732, 18.733203], [10.097484, 8.423159, 19.474798], [5.616589, 5.835576, 20.392324], [7.856631, 7.129652, 21.338938], [10.101069, 8.421089, 22.24727], [3.372423, 4.540395, 0.46768], [5.615975, 5.835931, 1.38395], [7.84486, 7.12238, 2.31341], [3.369352, 4.538905, 3.262185], [5.616358, 5.835711, 3.989459], [7.846306, 7.123595, 5.224394], [7.854458, 7.130687, 16.242797], [5.61389, 8.424392, 15.485345], [5.61426, 5.836922, 14.583536], [7.854682, 7.130435, 13.631634], [5.614423, 8.424773, 12.736092], [5.614529, 5.836765, 11.833432], [7.851471, 7.128398, 10.885458], [3.370656, 4.541326, 9.982832], [5.614344, 5.836873, 9.080709], [7.84334, 7.123857, 8.14693], [3.367769, 4.540329, 7.213199], [5.613714, 5.837237, 6.471784], [-1.106507, 1.954973, 17.493056], [1.134927, 3.248436, 18.733353], [3.375221, 4.542754, 19.474611], [-1.105859, 1.955234, 20.392297], [1.134471, 3.2487, 21.338995], [3.375538, 4.546288, 22.247171], [5.616155, 0.661198, 0.462555], [7.851446, 1.952033, 1.372987], [10.097648, 3.248436, 2.315801], [5.61589, 0.661352, 3.243897], [7.812554, 1.928367, 3.965841], [10.098819, 3.24776, 5.224118], [1.132581, 3.249791, 16.242942], [7.854595, 4.543463, 15.485431], [7.854832, 1.955866, 14.58409], [1.132871, 3.249625, 13.631932], [7.855739, 4.542803, 12.736179], [7.855185, 1.955687, 11.834441], [1.133013, 3.249542, 10.888027], [5.61439, 0.662217, 9.986765], [7.849805, 1.952848, 9.090584], [1.132801, 3.249665, 8.143824], [5.613802, 0.662556, 7.228133], [7.811206, 1.931222, 6.491898], [1.134382, 5.836306, 17.493056], [3.375438, 7.129506, 18.733453], [5.615522, 8.423068, 19.474611], [1.134481, 5.835615, 20.392297], [3.375217, 7.129633, 21.340225], [5.612619, 8.421027, 22.247171], [7.859663, 4.540537, 0.467937], [10.097265, 5.841906, 1.372987], [12.350197, 7.122555, 2.313336], [7.863062, 4.538574, 3.26303], [10.098314, 5.88742, 3.965841], [12.348102, 7.123764, 5.224281], [3.373371, 7.130699, 16.242789], [10.095323, 8.424407, 15.485359], [10.095638, 5.837057, 14.58409], [3.373831, 7.130433, 13.631665], [10.095768, 8.42415, 12.736715], [10.095971, 5.836841, 11.834441], [3.377511, 7.128309, 10.885304], [7.858081, 4.541451, 9.982989], [10.095738, 5.842919, 9.090584], [3.385041, 7.123961, 8.146818], [7.859764, 4.540478, 7.213758], [10.095168, 5.88716, 6.491898]]}, "relaxed_by_dft_angstrom": {"symbols": ["W", "W", "W", "W", "W", "W", "W", "W", "W", "W", "W", "W", "W", "W", "W", "W", "W", "W", "W", "W", "W", "W", "W", "W", "W", "W", "W", "W", "W", "W", "W", "W", "W", "W", "W", "W", "W", "W", "W", "W", "W", "W", "W", "W", "W", "W", "W", "W", "W", "W", "W", "W", "W", "W", "W", "W", "W", "W", "W", "Ag", "W", "W", "W", "W", "W", "W", "W", "W", "W", "W", "W", "W", "W", "W", "W", "W", "W", "W", "W", "W", "W", "W", "W", "W", "W", "W", "W", "W", "W", "W", "W", "W", "W", "W", "W", "W"], "cell": [[8.96272, 0.0, 0.0], [4.48136, 7.761943, 0.0], [-2.24068, 1.293657, 22.683283]], "positions": [[3.374416, 1.955467, 17.495631], [5.613648, 3.246675, 18.732759], [7.856462, 4.542385, 19.482921], [3.375692, 1.95473, 20.393147], [5.610921, 3.245638, 21.343541], [7.856808, 4.542186, 22.243487], [1.134762, 0.668797, 0.477491], [3.381077, 1.951622, 1.375719], [5.615995, 3.264427, 2.322922], [1.13455, 0.673347, 3.273976], [3.424212, 1.926717, 3.96852], [5.615073, 3.260602, 5.223867], [5.615784, 3.250832, 16.24274], [3.373104, 4.543334, 15.485275], [3.374888, 1.955194, 14.586449], [5.61421, 3.252104, 13.629302], [3.371801, 4.541843, 12.738219], [3.377248, 1.953832, 11.830222], [5.614345, 3.253859, 10.885655], [1.133019, 0.669931, 9.97291], [3.38054, 1.951931, 9.086827], [5.614464, 3.265009, 8.137769], [1.133234, 0.673381, 7.198354], [3.420994, 1.928575, 6.491497], [5.615229, 5.836362, 17.490574], [7.857173, 7.132574, 18.732759], [10.099701, 8.421879, 19.479288], [5.618594, 5.834419, 20.387475], [7.856708, 7.135454, 21.343541], [10.1019, 8.42061, 22.247181], [3.368878, 4.538399, 0.477491], [5.615908, 5.83597, 1.39044], [7.842973, 7.121666, 2.322922], [3.364831, 4.536308, 3.273976], [5.61576, 5.836055, 3.990562], [7.845824, 7.124377, 5.223867], [7.854641, 7.128646, 16.24274], [5.613961, 8.424613, 15.485275], [5.613735, 5.837224, 14.580801], [7.852752, 7.129373, 13.629302], [5.614601, 8.426486, 12.738219], [5.614447, 5.836813, 11.8197], [7.8513, 7.128378, 10.885655], [3.367024, 4.539341, 9.97291], [5.614372, 5.836856, 9.071735], [7.841704, 7.1227, 8.137769], [3.364144, 4.537431, 7.198354], [5.614757, 5.836634, 6.466707], [-1.106955, 1.955456, 17.494355], [1.137218, 3.247114, 18.732723], [3.375592, 4.544881, 19.478966], [-1.106005, 1.957352, 20.388456], [1.139818, 3.245613, 21.343518], [3.375504, 4.547447, 22.246845], [5.616021, 0.661276, 0.471231], [7.85116, 1.951664, 1.375679], [10.097536, 3.248501, 2.326112], [5.615919, 0.661334, 3.24343], [7.807444, 1.926862, 3.968381], [10.096044, 3.249362, 5.225937], [1.131624, 3.250343, 16.242115], [7.855674, 4.54284, 15.483278], [7.853796, 1.954536, 14.584672], [1.133131, 3.249474, 13.626838], [7.856894, 4.542136, 12.737778], [7.851444, 1.953918, 11.830082], [1.132978, 3.249562, 10.888296], [5.61445, 0.662183, 9.98095], [7.848438, 1.951677, 9.08676], [1.133226, 3.249418, 8.13569], [5.614435, 0.662192, 7.227384], [7.80783, 1.928312, 6.491481], [1.13374, 5.836453, 17.494355], [3.375169, 7.129661, 18.736661], [5.613865, 8.421684, 19.478966], [1.132573, 5.834683, 20.388456], [3.375375, 7.129542, 21.351064], [5.611599, 8.420478, 22.246845], [7.863257, 4.538462, 0.477529], [10.097441, 5.842338, 1.375679], [12.35176, 7.121653, 2.322912], [7.866743, 4.53645, 3.273629], [10.097063, 5.892598, 3.968381], [12.346816, 7.124507, 5.22399], [3.374144, 7.130253, 16.245727], [10.096162, 8.423923, 15.485334], [10.096273, 5.838619, 14.584672], [3.37589, 7.129244, 13.6292], [10.09554, 8.424282, 12.73738], [10.095632, 5.840964, 11.830082], [3.377472, 7.128331, 10.886145], [7.861901, 4.539245, 9.972626], [10.096069, 5.844689, 9.08676], [3.387154, 7.122741, 8.137662], [7.865285, 4.537291, 7.198293], [10.096, 5.891538, 6.491481]]}}, {"cell": "Σ3(111) tilt boundary with one Ag", "site": "in place of one W, 0.4 Å from site 2, 10 neighbours at 2.68–3.15 Å and the next at 3.42", "energy_from_the_grain_eV": -0.99, "k_mesh": [5, 5, 2], "energy_eV": -995323.073998813, "stress_GPa": [[2.9124, 0.0026, 0.002], [0.0026, 2.9154, -0.0012], [0.002, -0.0012, 0.6328]], "total_site_moment_bohr_magnetons": 0.0, "start_made_by": "relaxation in the learned potential PET-OMat", "start_angstrom": {"symbols": ["W", "W", "W", "W", "W", "W", "W", "W", "W", "Ag", "W", "W", "W", "W", "W", "W", "W", "W", "W", "W", "W", "W", "W", "W", "W", "W", "W", "W", "W", "W", "W", "W", "W", "W", "W", "W", "W", "W", "W", "W", "W", "W", "W", "W", "W", "W", "W", "W", "W", "W", "W", "W", "W", "W", "W", "W", "W", "W", "W", "W", "W", "W", "W", "W", "W", "W", "W", "W", "W", "W", "W", "W", "W", "W", "W", "W", "W", "W", "W", "W", "W", "W", "W", "W", "W", "W", "W", "W", "W", "W", "W", "W", "W", "W", "W", "W"], "cell": [[8.96272, 0.0, 0.0], [4.48136, 7.761943, 0.0], [-2.24068, 1.293657, 22.683283]], "positions": [[3.374943, 1.954492, 17.489908], [5.61946, 3.246604, 18.729909], [7.8552, 4.541434, 19.480109], [3.37411, 1.958585, 20.391055], [5.612565, 3.250586, 21.335782], [7.855375, 4.544117, 22.254373], [1.133643, 0.661863, 0.480257], [3.363765, 1.950115, 1.366219], [5.614861, 3.249259, 2.294941], [1.133465, 0.661967, 3.750646], [3.429675, 1.987379, 3.969813], [5.615056, 3.249147, 5.213809], [5.614797, 3.249297, 16.237991], [3.374577, 4.542689, 15.479201], [3.374936, 1.954764, 14.577028], [5.615544, 3.248866, 13.625025], [3.37511, 4.542381, 12.72781], [3.37509, 1.954925, 11.826729], [5.615706, 3.248772, 10.875508], [1.134355, 0.661452, 9.975836], [3.373494, 1.954349, 9.076859], [5.615523, 3.248878, 8.124843], [1.133618, 0.661877, 7.213185], [3.371237, 1.953807, 6.462964], [5.616203, 5.836469, 17.489908], [7.855413, 7.130305, 18.734574], [10.097334, 8.424925, 19.480109], [5.612244, 5.835145, 20.391055], [7.855179, 7.13044, 21.34193], [10.095098, 8.423431, 22.254373], [3.369861, 4.545411, 0.459753], [5.614406, 5.848339, 1.366219], [7.850707, 7.133022, 2.339442], [3.383327, 4.537636, 3.232382], [5.615088, 5.772627, 3.969813], [7.878157, 7.117174, 5.21394], [7.855838, 7.13006, 16.241281], [5.615132, 8.423732, 15.480092], [5.615964, 5.83634, 14.577028], [7.856272, 7.129809, 13.625962], [5.615759, 8.423371, 12.728413], [5.615903, 5.836126, 11.826729], [7.856572, 7.129636, 10.875649], [3.37593, 4.541907, 9.973832], [5.615603, 5.837795, 9.076859], [7.856143, 7.129884, 8.12723], [3.375801, 4.541981, 7.223587], [5.614944, 5.840022, 6.462964], [-1.10644, 1.955175, 17.492756], [1.128793, 3.246594, 18.729989], [3.373824, 4.543122, 19.466887], [-1.107238, 1.955637, 20.41273], [1.134988, 3.250542, 21.335764], [3.374232, 4.542886, 22.248119], [5.614862, 0.657208, 0.459702], [7.865852, 1.94965, 1.366485], [10.096308, 3.24374, 2.340332], [5.614458, 0.672854, 3.231729], [7.799811, 1.987778, 3.969892], [10.096809, 3.274474, 5.214921], [1.134285, 3.249327, 16.238037], [7.855924, 4.542589, 15.479922], [7.856333, 1.955145, 14.576462], [1.134196, 3.248969, 13.624997], [7.856396, 4.542435, 12.728011], [7.856579, 1.955004, 11.826844], [1.134356, 3.24895, 10.875356], [5.615666, 0.662522, 9.973954], [7.857563, 1.954434, 9.077069], [1.134076, 3.248811, 8.127305], [5.614833, 0.663685, 7.223627], [7.858852, 1.953691, 6.463742], [1.133588, 5.836524, 17.489843], [3.374134, 7.135641, 18.729989], [5.613108, 8.4249, 19.480198], [1.135945, 5.835163, 20.391064], [3.373814, 7.128302, 21.335764], [5.615728, 8.423388, 22.254512], [7.859644, 4.545285, 0.459702], [10.096191, 5.836592, 1.378838], [12.341724, 7.132916, 2.340332], [7.845893, 4.537811, 3.231729], [10.095837, 5.836796, 3.980645], [12.315358, 7.117115, 5.214921], [3.374515, 7.129519, 16.238037], [10.096696, 8.423721, 15.479922], [10.096626, 5.836341, 14.577086], [3.374781, 7.129775, 13.624997], [10.097066, 8.42339, 12.728011], [10.097134, 5.836047, 11.826626], [3.374876, 7.129646, 10.875356], [7.855444, 4.541932, 9.973954], [10.096858, 5.836206, 9.077401], [3.374858, 7.129958, 8.127305], [7.854019, 4.542071, 7.223627], [10.096154, 5.836613, 6.465819]]}, "relaxed_by_dft_angstrom": {"symbols": ["W", "W", "W", "W", "W", "W", "W", "W", "W", "Ag", "W", "W", "W", "W", "W", "W", "W", "W", "W", "W", "W", "W", "W", "W", "W", "W", "W", "W", "W", "W", "W", "W", "W", "W", "W", "W", "W", "W", "W", "W", "W", "W", "W", "W", "W", "W", "W", "W", "W", "W", "W", "W", "W", "W", "W", "W", "W", "W", "W", "W", "W", "W", "W", "W", "W", "W", "W", "W", "W", "W", "W", "W", "W", "W", "W", "W", "W", "W", "W", "W", "W", "W", "W", "W", "W", "W", "W", "W", "W", "W", "W", "W", "W", "W", "W", "W"], "cell": [[8.96272, 0.0, 0.0], [4.48136, 7.761943, 0.0], [-2.24068, 1.293657, 22.683283]], "positions": [[3.374477, 1.952871, 17.49217], [5.621334, 3.245522, 18.726481], [7.855674, 4.54441, 19.485612], [3.374217, 1.957854, 20.385735], [5.612534, 3.250603, 21.3397], [7.8556, 4.541175, 22.246639], [1.133594, 0.661892, 0.474755], [3.35665, 1.945276, 1.371762], [5.615032, 3.249161, 2.291684], [1.133794, 0.661776, 3.625153], [3.436824, 1.991802, 3.974849], [5.615309, 3.249001, 5.210148], [5.612992, 3.250339, 16.237899], [3.374951, 4.542472, 15.479755], [3.374498, 1.95513, 14.580337], [5.61517, 3.249082, 13.623309], [3.374395, 4.542793, 12.732408], [3.373712, 1.954454, 11.826539], [5.61517, 3.249081, 10.882048], [1.133918, 0.661704, 9.969937], [3.37554, 1.956041, 9.08164], [5.61508, 3.249134, 8.121582], [1.133661, 0.661853, 7.222178], [3.369482, 1.951931, 6.468297], [5.617374, 5.837684, 17.49217], [7.85558, 7.130208, 18.728068], [10.094995, 8.423026, 19.485612], [5.612929, 5.835417, 20.385735], [7.855607, 7.130193, 21.341272], [10.097759, 8.424709, 22.246639], [3.370679, 4.544939, 0.46334], [5.615039, 5.85692, 1.371762], [7.859369, 7.128021, 2.346194], [3.38099, 4.538986, 3.209895], [5.614833, 5.764223, 3.974849], [7.860313, 7.127476, 5.212203], [7.856016, 7.129957, 16.236363], [5.614212, 8.424263, 15.48122], [5.615429, 5.836536, 14.580337], [7.855784, 7.130091, 13.626406], [5.614889, 8.423872, 12.73289], [5.615622, 5.837555, 11.826539], [7.855925, 7.13001, 10.881236], [3.376222, 4.541738, 9.976114], [5.615161, 5.835178, 9.08164], [7.858537, 7.128501, 8.131177], [3.376356, 4.541661, 7.23623], [5.615691, 5.84248, 6.468297], [-1.107033, 1.955518, 17.500195], [1.126996, 3.245454, 18.726501], [3.37417, 4.542923, 19.468112], [-1.107015, 1.955508, 20.399472], [1.135954, 3.250632, 21.339746], [3.374249, 4.542878, 22.245318], [5.614957, 0.657699, 0.463267], [7.873332, 1.945331, 1.371344], [10.096167, 3.253248, 2.345937], [5.614961, 0.669568, 3.209945], [7.793325, 1.991523, 3.97428], [10.096612, 3.254307, 5.211659], [1.136443, 3.250475, 16.238082], [7.855711, 4.541355, 15.480452], [7.856098, 1.955281, 14.583447], [1.133966, 3.24897, 13.62492], [7.856105, 4.542287, 12.732989], [7.856938, 1.954796, 11.826717], [1.133967, 3.24905, 10.882002], [5.61537, 0.663614, 9.975654], [7.855096, 1.955859, 9.082177], [1.134168, 3.251997, 8.130888], [5.615594, 0.663807, 7.237422], [7.861168, 1.952354, 6.467529], [1.131487, 5.837737, 17.492715], [3.374225, 7.137768, 18.726501], [5.616314, 8.42305, 19.485976], [1.13562, 5.835351, 20.385759], [3.374219, 7.127421, 21.339746], [5.613459, 8.424698, 22.246797], [7.859267, 4.544957, 0.463267], [10.096395, 5.836474, 1.362945], [12.33342, 7.128284, 2.345937], [7.84899, 4.539019, 3.209945], [10.096665, 5.836317, 3.998572], [12.332726, 7.127369, 5.211659], [3.374599, 7.127075, 16.238082], [10.097659, 8.424522, 15.480452], [10.096398, 5.836472, 14.581014], [3.374665, 7.129974, 13.62492], [10.097049, 8.423715, 12.732989], [10.096375, 5.836485, 11.827069], [3.374595, 7.129932, 10.882002], [7.85435, 4.541642, 9.975654], [10.096883, 5.836192, 9.093698], [3.372144, 7.128285, 8.130888], [7.854295, 4.541352, 7.237422], [10.096277, 5.836542, 6.484361]]}}, {"cell": "Σ3(111) tilt boundary with one Ag", "site": "in place of one W, 0.1 Å from site 1, with like sites only 2.49 Å apart, 11 neighbours at 2.52–2.99 Å and the next at 4.18", "energy_from_the_grain_eV": -0.803, "k_mesh": [5, 5, 2], "energy_eV": -995322.8854606645, "stress_GPa": [[3.1853, 0.0021, 0.0044], [0.0021, 3.1878, -0.0026], [0.0044, -0.0026, 0.9787]], "total_site_moment_bohr_magnetons": 0.0, "start_made_by": "relaxation in the learned potential PET-OMat", "start_angstrom": {"symbols": ["W", "W", "W", "W", "W", "W", "W", "W", "W", "W", "W", "W", "W", "W", "W", "W", "W", "W", "W", "W", "W", "W", "W", "W", "W", "W", "W", "W", "W", "W", "W", "W", "W", "W", "W", "W", "W", "W", "W", "W", "W", "W", "W", "W", "W", "W", "W", "Ag", "W", "W", "W", "W", "W", "W", "W", "W", "W", "W", "W", "W", "W", "W", "W", "W", "W", "W", "W", "W", "W", "W", "W", "W", "W", "W", "W", "W", "W", "W", "W", "W", "W", "W", "W", "W", "W", "W", "W", "W", "W", "W", "W", "W", "W", "W", "W", "W"], "cell": [[8.96272, 0.0, 0.0], [4.48136, 7.761943, 0.0], [-2.24068, 1.293657, 22.683283]], "positions": [[3.374976, 1.955143, 17.492949], [5.617333, 3.24844, 18.734423], [7.857447, 4.541816, 19.477214], [3.376347, 1.954353, 20.392782], [5.617526, 3.248532, 21.339652], [7.857637, 4.541706, 22.251365], [1.135729, 0.659593, 0.468982], [3.373851, 1.955793, 1.377235], [5.617118, 3.25243, 2.32035], [1.135358, 0.641211, 3.256568], [3.382697, 1.950685, 3.981574], [5.615817, 3.204969, 5.182867], [5.613344, 3.249205, 16.243215], [3.372318, 4.543626, 15.485742], [3.372537, 1.956551, 14.582103], [5.613661, 3.248978, 13.631009], [3.372076, 4.542956, 12.734102], [3.375825, 1.954654, 11.829373], [5.613858, 3.243868, 10.887171], [1.13244, 0.662137, 9.977911], [3.37877, 1.952952, 9.084068], [5.61322, 3.272055, 8.11489], [1.131647, 0.706343, 7.231052], [3.367303, 1.959574, 6.470598], [5.615586, 5.836156, 17.495537], [7.857486, 7.1285, 18.734423], [10.098182, 8.422756, 19.476354], [5.616619, 5.835559, 20.395992], [7.857504, 7.128287, 21.339652], [10.099612, 8.42193, 22.250313], [3.377333, 4.542164, 0.468982], [5.616816, 5.835446, 1.388712], [7.853924, 7.126692, 2.32035], [3.393067, 4.551676, 3.256568], [5.617507, 5.835047, 4.024296], [7.894375, 7.151549, 5.182867], [7.85483, 7.131572, 16.243215], [5.613315, 8.425148, 15.485742], [5.613646, 5.837276, 14.588019], [7.855186, 7.131412, 13.631009], [5.613775, 8.425692, 12.734102], [5.613802, 5.837185, 11.852511], [7.859709, 7.133796, 10.887171], [3.373485, 4.54374, 9.977911], [5.613125, 5.837576, 9.166878], [7.83498, 7.120256, 8.11489], [3.334804, 4.522323, 7.231052], [5.614031, 5.837054, 6.546811], [-1.106277, 1.955019, 17.493486], [1.135038, 3.248371, 18.733899], [3.375848, 4.542013, 19.47627], [-1.105009, 1.953889, 20.395875], [1.134611, 3.248619, 21.339502], [3.376323, 4.542921, 22.250339], [5.61722, 0.660583, 0.461634], [7.86002, 1.955932, 1.377311], [10.098504, 3.247941, 2.331181], [5.616894, 0.660772, 3.218243], [7.851602, 1.950516, 3.981806], [10.096975, 3.248824, 5.19589], [1.132127, 3.250053, 16.242251], [7.854445, 4.54355, 15.485715], [7.854813, 1.956554, 14.582161], [1.132287, 3.249961, 13.63003], [7.855533, 4.542922, 12.734022], [7.851971, 1.954551, 11.829386], [1.132378, 3.249908, 10.880114], [5.61373, 0.662598, 9.967831], [7.848533, 1.953028, 9.084151], [1.132069, 3.250087, 8.149189], [5.613356, 0.662813, 7.234407], [7.859277, 1.959768, 6.470939], [1.134457, 5.836085, 17.493486], [3.376268, 7.129026, 18.735808], [5.616477, 8.422896, 19.47627], [1.136071, 5.835552, 20.395875], [3.376113, 7.129115, 21.343112], [5.615928, 8.422031, 22.250339], [7.856636, 4.542284, 0.469058], [10.098175, 5.832531, 1.377311], [12.34319, 7.126601, 2.320235], [7.840336, 4.551695, 3.257135], [10.098657, 5.842529, 3.981806], [12.299801, 7.151651, 5.182749], [3.371988, 7.131497, 16.243733], [10.094819, 8.424698, 15.484492], [10.095032, 5.836729, 14.582161], [3.372192, 7.13138, 13.631539], [10.09521, 8.424473, 12.736553], [10.095347, 5.840192, 11.829386], [3.367957, 7.133825, 10.887206], [7.853866, 4.543884, 9.977759], [10.094945, 5.84393, 9.084151], [3.391464, 7.120253, 8.11461], [7.891072, 4.522403, 7.231322], [10.094482, 5.831256, 6.470939]]}, "relaxed_by_dft_angstrom": {"symbols": ["W", "W", "W", "W", "W", "W", "W", "W", "W", "W", "W", "W", "W", "W", "W", "W", "W", "W", "W", "W", "W", "W", "W", "W", "W", "W", "W", "W", "W", "W", "W", "W", "W", "W", "W", "W", "W", "W", "W", "W", "W", "W", "W", "W", "W", "W", "W", "Ag", "W", "W", "W", "W", "W", "W", "W", "W", "W", "W", "W", "W", "W", "W", "W", "W", "W", "W", "W", "W", "W", "W", "W", "W", "W", "W", "W", "W", "W", "W", "W", "W", "W", "W", "W", "W", "W", "W", "W", "W", "W", "W", "W", "W", "W", "W", "W", "W"], "cell": [[8.96272, 0.0, 0.0], [4.48136, 7.761943, 0.0], [-2.24068, 1.293657, 22.683283]], "positions": [[3.375982, 1.954563, 17.493562], [5.618029, 3.249555, 18.736308], [7.857471, 4.541803, 19.480624], [3.376119, 1.954483, 20.39138], [5.617427, 3.248589, 21.343502], [7.857583, 4.541738, 22.256278], [1.135648, 0.655897, 0.472099], [3.372871, 1.956359, 1.383348], [5.61706, 3.248357, 2.329656], [1.135558, 0.643041, 3.26545], [3.38253, 1.950782, 3.990775], [5.615397, 3.232435, 5.17665], [5.613189, 3.247191, 16.243894], [3.371764, 4.542804, 15.488545], [3.37249, 1.956579, 14.580873], [5.613787, 3.250932, 13.628888], [3.370653, 4.542423, 12.735009], [3.374975, 1.955144, 11.827507], [5.613626, 3.242862, 10.882574], [1.132256, 0.660047, 9.975328], [3.38216, 1.950996, 9.076964], [5.613556, 3.27519, 8.104031], [1.132273, 0.702948, 7.205664], [3.367121, 1.959679, 6.472167], [5.615282, 5.836331, 17.492377], [7.856869, 7.12734, 18.736308], [10.097331, 8.423247, 19.480279], [5.616817, 5.835445, 20.397079], [7.857405, 7.128344, 21.343502], [10.098985, 8.422292, 22.253917], [3.380493, 4.544082, 0.472099], [5.616881, 5.835408, 1.394788], [7.857423, 7.128778, 2.329656], [3.391581, 4.550588, 3.26545], [5.616661, 5.835535, 4.045724], [7.87038, 7.13818, 5.17665], [7.856497, 7.132713, 16.243894], [5.61375, 8.426038, 15.488545], [5.613699, 5.837245, 14.585387], [7.853555, 7.130325, 13.628888], [5.613525, 8.427191, 12.735009], [5.613713, 5.837237, 11.846403], [7.860464, 7.134499, 10.882574], [3.375203, 4.544945, 9.975328], [5.613646, 5.837275, 9.170199], [7.832432, 7.118396, 8.104031], [3.338058, 4.523479, 7.205664], [5.614047, 5.837044, 6.563015], [-1.108207, 1.954644, 17.495552], [1.133981, 3.248982, 18.734786], [3.375891, 4.541012, 19.479958], [-1.105194, 1.954509, 20.397422], [1.134737, 3.248546, 21.343163], [3.376126, 4.542667, 22.253948], [5.616743, 0.660859, 0.468077], [7.860912, 1.956463, 1.383667], [10.098292, 3.248064, 2.327201], [5.616825, 0.660811, 3.22626], [7.851537, 1.950529, 3.990644], [10.096654, 3.24901, 5.192926], [1.133166, 3.249453, 16.241989], [7.855981, 4.542663, 15.488635], [7.854922, 1.956651, 14.580997], [1.132329, 3.249936, 13.630409], [7.856657, 4.542273, 12.735127], [7.85246, 1.95518, 11.827443], [1.132274, 3.249968, 10.877469], [5.613697, 0.662618, 9.954397], [7.84541, 1.950915, 9.07696], [1.132341, 3.24993, 8.153657], [5.61372, 0.662604, 7.207699], [7.859987, 1.959818, 6.471933], [1.133818, 5.837943, 17.495552], [3.376488, 7.128899, 18.736898], [5.617365, 8.42336, 19.479958], [1.13544, 5.835402, 20.397422], [3.376073, 7.129139, 21.346908], [5.61605, 8.422329, 22.253948], [7.853263, 4.544232, 0.472157], [10.098162, 5.831492, 1.383667], [12.339188, 7.128911, 2.329318], [7.842145, 4.550651, 3.266309], [10.098613, 5.842578, 3.990644], [12.323246, 7.138115, 5.175997], [3.371161, 7.131975, 16.244609], [10.095363, 8.424384, 15.481101], [10.095003, 5.836585, 14.580997], [3.373944, 7.130368, 13.62879], [10.095174, 8.424493, 12.736937], [10.095046, 5.839453, 11.827443], [3.366732, 7.134532, 10.882627], [7.85217, 4.544863, 9.975236], [10.095215, 5.847692, 9.07696], [3.394898, 7.118271, 8.103512], [7.889472, 4.523327, 7.206127], [10.094793, 5.830616, 6.471933]]}}, {"cell": "clean Σ5(310) tilt boundary", "k_mesh": [4, 3, 2], "energy_eV": -1122879.6833611936, "stress_GPa": [[5.3505, -0.0, -0.0], [-0.0, 3.3657, -0.0], [-0.0, -0.0, 0.2856]], "total_site_moment_bohr_magnetons": 0.0, "start_made_by": "relaxation in the learned potential PET-OMat", "start_angstrom": {"symbols": ["W", "W", "W", "W", "W", "W", "W", "W", "W", "W", "W", "W", "W", "W", "W", "W", "W", "W", "W", "W", "W", "W", "W", "W", "W", "W", "W", "W", "W", "W", "W", "W", "W", "W", "W", "W", "W", "W", "W", "W", "W", "W", "W", "W", "W", "W", "W", "W", "W", "W", "W", "W", "W", "W", "W", "W", "W", "W", "W", "W", "W", "W", "W", "W", "W", "W", "W", "W", "W", "W", "W", "W", "W", "W", "W", "W", "W", "W", "W", "W", "W", "W", "W", "W", "W", "W", "W", "W", "W", "W", "W", "W", "W", "W", "W", "W", "W", "W", "W", "W", "W", "W", "W", "W", "W", "W", "W", "W"], "cell": [[9.5064, 0.0, 0.0], [0.0, 10.020625, -0.0], [0.0, 0.0, 18.675206]], "positions": [[2.373036, 4.049415, 14.532093], [3.667235, 2.016267, 15.774028], [3.725442, 5.015273, 16.673245], [2.123932, 3.023642, 17.701114], [0.545757, 0.999343, 0.038928], [3.714557, 4.023416, 1.012449], [2.123932, 1.999118, 2.02547], [2.141042, 5.017799, 3.053339], [3.667235, 3.006492, 3.952556], [1.078836, 2.016267, 13.290159], [2.605029, 0.00496, 12.390942], [2.622139, 3.023642, 11.363073], [1.031514, 0.999343, 10.350052], [8.953514, 9.033728, 9.376531], [2.622139, 1.999118, 8.363511], [1.020629, 0.007487, 7.335642], [1.078836, 3.006492, 6.436425], [2.373036, 0.973344, 5.19449], [3.957436, 9.059728, 14.532093], [5.251635, 7.02658, 15.774028], [5.309842, 0.00496, 16.673245], [3.708332, 8.033954, 17.701114], [2.130157, 6.009656, 0.038928], [5.298957, 9.033728, 1.012449], [3.708332, 7.00943, 2.02547], [3.725442, 0.007487, 3.053339], [5.251635, 8.016805, 3.952556], [2.663236, 7.02658, 13.290159], [4.189429, 5.015273, 12.390942], [4.206539, 8.033954, 11.363073], [2.615914, 6.009656, 10.350052], [1.031514, 4.023416, 9.376531], [4.206539, 7.00943, 8.363511], [2.605029, 5.017799, 7.335642], [2.663236, 8.016805, 6.436425], [3.957436, 5.983657, 5.19449], [5.541836, 4.049415, 14.532093], [6.836035, 2.016267, 15.774028], [6.894242, 5.015273, 16.673245], [5.292732, 3.023642, 17.701114], [3.714557, 0.999343, 0.038928], [6.883357, 4.023416, 1.012449], [5.292732, 1.999118, 2.02547], [5.309842, 5.017799, 3.053339], [6.836035, 3.006492, 3.952556], [4.247636, 2.016267, 13.290159], [5.773829, 0.00496, 12.390942], [5.790939, 3.023642, 11.363073], [4.200314, 0.999343, 10.350052], [2.615914, 9.033728, 9.376531], [5.790939, 1.999118, 8.363511], [4.189429, 0.007487, 7.335642], [4.247636, 3.006492, 6.436425], [5.541836, 0.973344, 5.19449], [7.126236, 9.059728, 14.532093], [8.420435, 7.02658, 15.774028], [8.478642, 0.00496, 16.673245], [6.877132, 8.033954, 17.701114], [5.298957, 6.009656, 0.038928], [8.467757, 9.033728, 1.012449], [6.877132, 7.00943, 2.02547], [6.894242, 0.007487, 3.053339], [8.420435, 8.016805, 3.952556], [5.832036, 7.02658, 13.290159], [7.358229, 5.015273, 12.390942], [7.375339, 8.033954, 11.363073], [5.784714, 6.009656, 10.350052], [4.200314, 4.023416, 9.376531], [7.375339, 7.00943, 8.363511], [5.773829, 5.017799, 7.335642], [5.832036, 8.016805, 6.436425], [7.126236, 5.983657, 5.19449], [8.710636, 4.049415, 14.532093], [0.498435, 2.016267, 15.774028], [0.556642, 5.015273, 16.673245], [8.461532, 3.023642, 17.701114], [6.883357, 0.999343, 0.038928], [0.545757, 4.023416, 1.012449], [8.461532, 1.999118, 2.02547], [8.478642, 5.017799, 3.053339], [0.498435, 3.006492, 3.952556], [7.416436, 2.016267, 13.290159], [8.942629, 0.00496, 12.390942], [8.959739, 3.023642, 11.363073], [7.369114, 0.999343, 10.350052], [5.784714, 9.033728, 9.376531], [8.959739, 1.999118, 8.363511], [7.358229, 0.007487, 7.335642], [7.416436, 3.006492, 6.436425], [8.710636, 0.973344, 5.19449], [0.788636, 9.059728, 14.532093], [2.082835, 7.02658, 15.774028], [2.141042, 0.00496, 16.673245], [0.539532, 8.033954, 17.701114], [8.467757, 6.009656, 0.038928], [2.130157, 9.033728, 1.012449], [0.539532, 7.00943, 2.02547], [0.556642, 0.007487, 3.053339], [2.082835, 8.016805, 3.952556], [9.000836, 7.02658, 13.290159], [1.020629, 5.015273, 12.390942], [1.037739, 8.033954, 11.363073], [8.953514, 6.009656, 10.350052], [7.369114, 4.023416, 9.376531], [1.037739, 7.00943, 8.363511], [8.942629, 5.017799, 7.335642], [9.000836, 8.016805, 6.436425], [0.788636, 5.983657, 5.19449]]}, "relaxed_by_dft_angstrom": {"symbols": ["W", "W", "W", "W", "W", "W", "W", "W", "W", "W", "W", "W", "W", "W", "W", "W", "W", "W", "W", "W", "W", "W", "W", "W", "W", "W", "W", "W", "W", "W", "W", "W", "W", "W", "W", "W", "W", "W", "W", "W", "W", "W", "W", "W", "W", "W", "W", "W", "W", "W", "W", "W", "W", "W", "W", "W", "W", "W", "W", "W", "W", "W", "W", "W", "W", "W", "W", "W", "W", "W", "W", "W", "W", "W", "W", "W", "W", "W", "W", "W", "W", "W", "W", "W", "W", "W", "W", "W", "W", "W", "W", "W", "W", "W", "W", "W", "W", "W", "W", "W", "W", "W", "W", "W", "W", "W", "W", "W"], "cell": [[9.5064, 0.0, 0.0], [0.0, 10.020625, 0.0], [0.0, 0.0, 18.675206]], "positions": [[2.373036, 4.037517, 14.532093], [3.594431, 2.003115, 15.765223], [3.662428, 5.007804, 16.67887], [2.076861, 3.022158, 17.704202], [0.490946, 1.002311, 0.036377], [3.659746, 4.020448, 1.015001], [2.076861, 2.000601, 2.022382], [2.078028, 5.025268, 3.047714], [3.594431, 3.019645, 3.961361], [1.15164, 2.003115, 13.298964], [2.668043, -0.002508, 12.385317], [2.66921, 3.022158, 11.359985], [1.086325, 1.002311, 10.352604], [9.008325, 9.030761, 9.37398], [2.66921, 2.000601, 8.366599], [1.083643, 0.014955, 7.341267], [1.15164, 3.019645, 6.42762], [2.373036, 0.985242, 5.19449], [3.957436, 9.047829, 14.532093], [5.178831, 7.013427, 15.765223], [5.246828, -0.002508, 16.67887], [3.661261, 8.032471, 17.704202], [2.075346, 6.012623, 0.036377], [5.244146, 9.030761, 1.015001], [3.661261, 7.010914, 2.022382], [3.662428, 0.014955, 3.047714], [5.178831, 8.029957, 3.961361], [2.73604, 7.013427, 13.298964], [4.252443, 5.007804, 12.385317], [4.25361, 8.032471, 11.359985], [2.670725, 6.012623, 10.352604], [1.086325, 4.020448, 9.37398], [4.25361, 7.010914, 8.366599], [2.668043, 5.025268, 7.341267], [2.73604, 8.029957, 6.42762], [3.957436, 5.995555, 5.19449], [5.541836, 4.037517, 14.532093], [6.763231, 2.003115, 15.765223], [6.831228, 5.007804, 16.67887], [5.245661, 3.022158, 17.704202], [3.659746, 1.002311, 0.036377], [6.828546, 4.020448, 1.015001], [5.245661, 2.000601, 2.022382], [5.246828, 5.025268, 3.047714], [6.763231, 3.019645, 3.961361], [4.32044, 2.003115, 13.298964], [5.836843, -0.002508, 12.385317], [5.83801, 3.022158, 11.359985], [4.255125, 1.002311, 10.352604], [2.670725, 9.030761, 9.37398], [5.83801, 2.000601, 8.366599], [4.252443, 0.014955, 7.341267], [4.32044, 3.019645, 6.42762], [5.541836, 0.985242, 5.19449], [7.126236, 9.047829, 14.532093], [8.347631, 7.013427, 15.765223], [8.415628, -0.002508, 16.67887], [6.830061, 8.032471, 17.704202], [5.244146, 6.012623, 0.036377], [8.412946, 9.030761, 1.015001], [6.830061, 7.010914, 2.022382], [6.831228, 0.014955, 3.047714], [8.347631, 8.029957, 3.961361], [5.90484, 7.013427, 13.298964], [7.421243, 5.007804, 12.385317], [7.42241, 8.032471, 11.359985], [5.839525, 6.012623, 10.352604], [4.255125, 4.020448, 9.37398], [7.42241, 7.010914, 8.366599], [5.836843, 5.025268, 7.341267], [5.90484, 8.029957, 6.42762], [7.126236, 5.995555, 5.19449], [8.710636, 4.037517, 14.532093], [0.425631, 2.003115, 15.765223], [0.493628, 5.007804, 16.67887], [8.414461, 3.022158, 17.704202], [6.828546, 1.002311, 0.036377], [0.490946, 4.020448, 1.015001], [8.414461, 2.000601, 2.022382], [8.415628, 5.025268, 3.047714], [0.425631, 3.019645, 3.961361], [7.48924, 2.003115, 13.298964], [9.005643, -0.002508, 12.385317], [9.00681, 3.022158, 11.359985], [7.423925, 1.002311, 10.352604], [5.839525, 9.030761, 9.37398], [9.00681, 2.000601, 8.366599], [7.421243, 0.014955, 7.341267], [7.48924, 3.019645, 6.42762], [8.710636, 0.985242, 5.19449], [0.788636, 9.047829, 14.532093], [2.010031, 7.013427, 15.765223], [2.078028, -0.002508, 16.67887], [0.492461, 8.032471, 17.704202], [8.412946, 6.012623, 0.036377], [2.075346, 9.030761, 1.015001], [0.492461, 7.010914, 2.022382], [0.493628, 0.014955, 3.047714], [2.010031, 8.029957, 3.961361], [9.07364, 7.013427, 13.298964], [1.083643, 5.007804, 12.385317], [1.08481, 8.032471, 11.359985], [9.008325, 6.012623, 10.352604], [7.423925, 4.020448, 9.37398], [1.08481, 7.010914, 8.366599], [9.005643, 5.025268, 7.341267], [9.07364, 8.029957, 6.42762], [0.788636, 5.995555, 5.19449]]}}, {"cell": "Σ5(310) tilt boundary with one Ag", "site": "in place of one W, 0.1 Å from site 1, with like sites only 2.57 Å apart, 13 neighbours at 2.60–3.55 Å and the next at 4.07", "energy_from_the_grain_eV": -0.839, "k_mesh": [4, 3, 2], "energy_eV": -1120084.5757190413, "stress_GPa": [[5.3439, 0.0485, -0.2843], [0.0485, 3.3955, 0.1572], [-0.2843, 0.1572, 0.054]], "total_site_moment_bohr_magnetons": 0.0, "start_made_by": "relaxation in the learned potential PET-OMat", "start_angstrom": {"symbols": ["W", "W", "W", "W", "W", "W", "W", "W", "W", "W", "W", "W", "W", "W", "W", "W", "W", "W", "W", "W", "W", "W", "W", "W", "W", "W", "W", "W", "W", "W", "W", "W", "W", "W", "W", "W", "W", "W", "W", "W", "W", "W", "W", "W", "W", "W", "W", "W", "W", "W", "W", "W", "W", "W", "W", "W", "W", "W", "W", "W", "W", "W", "W", "W", "W", "W", "W", "W", "W", "W", "W", "W", "W", "W", "W", "W", "W", "W", "W", "W", "W", "W", "W", "W", "W", "W", "W", "W", "W", "W", "W", "Ag", "W", "W", "W", "W", "W", "W", "W", "W", "W", "W", "W", "W", "W", "W", "W", "W"], "cell": [[9.5064, 0.0, 0.0], [0.0, 10.020625, 0.0], [0.0, 0.0, 18.675206]], "positions": [[2.371721, 3.991055, 14.562558], [3.614577, 1.984762, 15.778337], [3.713479, 4.960714, 16.692573], [2.094499, 3.014354, 17.709398], [0.508853, 1.005854, 0.041779], [3.677925, 4.01716, 1.022035], [2.090496, 2.00198, 2.028899], [2.089671, 5.028364, 3.041747], [3.604484, 3.022446, 3.966572], [1.123408, 2.006384, 13.293663], [2.646729, 0.012696, 12.384373], [2.65331, 3.032706, 11.360897], [1.071474, 1.005951, 10.352381], [8.993008, 9.034063, 9.373702], [2.657416, 2.004319, 8.37091], [1.073793, 0.017275, 7.343072], [1.141304, 3.022709, 6.434645], [2.375845, 0.990996, 5.202468], [3.960216, 9.093742, 14.519651], [5.202333, 7.017612, 15.793019], [5.267454, -0.009771, 16.693325], [3.716285, 8.043889, 17.761475], [2.097527, 6.024056, 0.01053], [5.267711, 9.031269, 1.032871], [3.675726, 7.004984, 2.035801], [3.672589, 0.015685, 3.056355], [5.188886, 8.029564, 3.966667], [2.687154, 7.013189, 13.260635], [4.222002, 5.026682, 12.402415], [4.224373, 8.032576, 11.375691], [2.653202, 6.015978, 10.353821], [1.071468, 4.02515, 9.379727], [4.240954, 7.015301, 8.374454], [2.657503, 5.02766, 7.34565], [2.728478, 8.03176, 6.433403], [3.959918, 5.997071, 5.202695], [5.540729, 4.045607, 14.540625], [6.778647, 2.00107, 15.771921], [6.855665, 5.01212, 16.677762], [5.272661, 3.01202, 17.715145], [3.673715, 1.004531, 0.045444], [6.84856, 4.019779, 1.017056], [5.259897, 1.999742, 2.031341], [5.257885, 5.025305, 3.055607], [6.776103, 3.024062, 3.963829], [4.298407, 2.009308, 13.304024], [5.819978, 0.004347, 12.390495], [5.819705, 3.030014, 11.36711], [4.24015, 1.004749, 10.357709], [2.656914, 9.034096, 9.376641], [5.824859, 2.005342, 8.372227], [4.242803, 0.018132, 7.345106], [4.310247, 3.024351, 6.435677], [5.544837, 0.993282, 5.202524], [7.120585, 9.048305, 14.538454], [8.384125, 7.022778, 15.779222], [8.433472, -0.004903, 16.686331], [6.856636, 8.027926, 17.711776], [5.265942, 6.006796, 0.045535], [8.423603, 9.033722, 1.031446], [6.846571, 7.008477, 2.02625], [6.842735, 0.017167, 3.06423], [8.359377, 8.029211, 3.965118], [5.880077, 7.020325, 13.310908], [7.399747, 5.015975, 12.396968], [7.3982, 8.037646, 11.359201], [5.820715, 6.017791, 10.361757], [4.239973, 4.025894, 9.382594], [7.408708, 7.014148, 8.370312], [5.826368, 5.029126, 7.34817], [5.896161, 8.032214, 6.433925], [7.128491, 5.996954, 5.199738], [8.716082, 4.039763, 14.541273], [0.444954, 1.982011, 15.76967], [0.512449, 4.989939, 16.676419], [8.432965, 3.020855, 17.707816], [6.846441, 0.996466, 0.045379], [0.509459, 4.02077, 1.016808], [8.42962, 2.001181, 2.028578], [8.429678, 5.025842, 3.053163], [0.438363, 3.022122, 3.964393], [7.469677, 2.01041, 13.299041], [8.983752, 0.004132, 12.37424], [8.987207, 3.029334, 11.360616], [7.405487, 1.007932, 10.351795], [5.823975, 9.035294, 9.376987], [8.993652, 2.004673, 8.369599], [7.410943, 0.017339, 7.34505], [7.478172, 3.023279, 6.43421], [8.713546, 0.991516, 5.20049], [0.774158, 9.159414, 14.494496], [2.094353, 7.027784, 15.783068], [2.100367, -0.036444, 16.680723], [0.493333, 8.046666, 17.741084], [8.435379, 6.008916, 0.039555], [2.091116, 9.029853, 1.02837], [0.50799, 7.008065, 2.030223], [0.505463, 0.016246, 3.054777], [2.019631, 8.027886, 3.965938], [9.032539, 7.030257, 13.290078], [1.062088, 5.013334, 12.397354], [1.069536, 8.031957, 11.361891], [8.990448, 6.016563, 10.354817], [7.407812, 4.025662, 9.380446], [1.072268, 7.013495, 8.370528], [8.994481, 5.028013, 7.346137], [9.065581, 8.030839, 6.431777], [0.791917, 5.993504, 5.200834]]}, "relaxed_by_dft_angstrom": {"symbols": ["W", "W", "W", "W", "W", "W", "W", "W", "W", "W", "W", "W", "W", "W", "W", "W", "W", "W", "W", "W", "W", "W", "W", "W", "W", "W", "W", "W", "W", "W", "W", "W", "W", "W", "W", "W", "W", "W", "W", "W", "W", "W", "W", "W", "W", "W", "W", "W", "W", "W", "W", "W", "W", "W", "W", "W", "W", "W", "W", "W", "W", "W", "W", "W", "W", "W", "W", "W", "W", "W", "W", "W", "W", "W", "W", "W", "W", "W", "W", "W", "W", "W", "W", "W", "W", "W", "W", "W", "W", "W", "W", "Ag", "W", "W", "W", "W", "W", "W", "W", "W", "W", "W", "W", "W", "W", "W", "W", "W"], "cell": [[9.5064, 0.0, 0.0], [0.0, 10.020625, 0.0], [0.0, 0.0, 18.675206]], "positions": [[2.360926, 4.021018, 14.571059], [3.603603, 1.988684, 15.77375], [3.700453, 4.968724, 16.705386], [2.083388, 3.007301, 17.705721], [0.500273, 1.001457, 0.042905], [3.668244, 4.01441, 1.022398], [2.081749, 1.998196, 2.030025], [2.083364, 5.026969, 3.035773], [3.592957, 3.019684, 3.969809], [1.131614, 2.017827, 13.292017], [2.649059, 0.01875, 12.380108], [2.663166, 3.034428, 11.361678], [1.07839, 1.009788, 10.347393], [9.001296, 9.035102, 9.372037], [2.665073, 2.005567, 8.369731], [1.078854, 0.018796, 7.342815], [1.147979, 3.023422, 6.435617], [2.371102, 0.988154, 5.20306], [3.964521, 9.097522, 14.508078], [5.176518, 7.019495, 15.786962], [5.259661, -0.013005, 16.694936], [3.702724, 8.043097, 17.763436], [2.086433, 6.018378, 0.011729], [5.256837, 9.027374, 1.034264], [3.66775, 7.000203, 2.03935], [3.664707, 0.014299, 3.056115], [5.175931, 8.02588, 3.971655], [2.700029, 7.015153, 13.243515], [4.230396, 5.026764, 12.416538], [4.236316, 8.033496, 11.378578], [2.662725, 6.013776, 10.349989], [1.080796, 4.02684, 9.379148], [4.250767, 7.01771, 8.376785], [2.662398, 5.027805, 7.344041], [2.737015, 8.031129, 6.433993], [3.958123, 5.993052, 5.200177], [5.535718, 4.025015, 14.54631], [6.77761, 1.992735, 15.774597], [6.849803, 5.015162, 16.674123], [5.262716, 3.010905, 17.711973], [3.666565, 1.00288, 0.043714], [6.841136, 4.018077, 1.015461], [5.252151, 1.997103, 2.033599], [5.252848, 5.019742, 3.057699], [6.772545, 3.018706, 3.958223], [4.303498, 2.012114, 13.302762], [5.829491, 0.004957, 12.388206], [5.830215, 3.031338, 11.370044], [4.246609, 1.006832, 10.354522], [2.664134, 9.037015, 9.375689], [5.832427, 2.007044, 8.369694], [4.24996, 0.01927, 7.343195], [4.314719, 3.025974, 6.436398], [5.542337, 0.998696, 5.202577], [7.125429, 9.06504, 14.533593], [8.376186, 7.017066, 15.784971], [8.43011, -0.012849, 16.695382], [6.845598, 8.02491, 17.70735], [5.257369, 6.002636, 0.047494], [8.41586, 9.030579, 1.034949], [6.837178, 7.004735, 2.028335], [6.836435, 0.014496, 3.06392], [8.352485, 8.024967, 3.969253], [5.913461, 7.018631, 13.316323], [7.412179, 5.011435, 12.401586], [7.406605, 8.035662, 11.362323], [5.830666, 6.018541, 10.364616], [4.248781, 4.029589, 9.385057], [7.417326, 7.015027, 8.369237], [5.829591, 5.030633, 7.348952], [5.906096, 8.032457, 6.432296], [7.123188, 5.990358, 5.196891], [8.71547, 4.028724, 14.548083], [0.443612, 1.968306, 15.773665], [0.518691, 4.997531, 16.673942], [8.42513, 3.016365, 17.705863], [6.839012, 0.994749, 0.045305], [0.502324, 4.020716, 1.015937], [8.421846, 1.998593, 2.030174], [8.422694, 5.021991, 3.054828], [0.43176, 3.018225, 3.966951], [7.478152, 2.007283, 13.301324], [8.99014, 0.012161, 12.362455], [8.995987, 3.035258, 11.362512], [7.410897, 1.008452, 10.346849], [5.834049, 9.037263, 9.373565], [9.000067, 2.006945, 8.367956], [7.417293, 0.020454, 7.343934], [7.483952, 3.027238, 6.431248], [8.707598, 0.988385, 5.197959], [0.774344, 9.197667, 14.473234], [2.095848, 7.046769, 15.767387], [2.098257, -0.045905, 16.685452], [0.483272, 8.04007, 17.743662], [8.424382, 6.005575, 0.041901], [2.082423, 9.026148, 1.031246], [0.500518, 7.0041, 2.035496], [0.497847, 0.013789, 3.054594], [2.011456, 8.025325, 3.972837], [9.048096, 7.035524, 13.302541], [1.064959, 5.013508, 12.396041], [1.079528, 8.035398, 11.363503], [8.99746, 6.017781, 10.356929], [7.416866, 4.02781, 9.381398], [1.080743, 7.012919, 8.37072], [8.998937, 5.030775, 7.346722], [9.075338, 8.03145, 6.428976], [0.790785, 5.990398, 5.200922]]}}, {"cell": "Σ5(310) tilt boundary with one Ag", "site": "in place of one W, 0.2 Å from site 2, 14 neighbours at 2.68–3.42 Å and the next at 4.10", "energy_from_the_grain_eV": -0.79, "k_mesh": [4, 3, 2], "energy_eV": -1120084.5268015175, "stress_GPa": [[5.1776, 0.0, 0.0605], [0.0, 3.3539, 0.0], [0.0605, 0.0, 0.0154]], "total_site_moment_bohr_magnetons": 0.0, "start_made_by": "relaxation in the learned potential PET-OMat", "start_angstrom": {"symbols": ["W", "W", "W", "W", "W", "W", "W", "W", "W", "W", "W", "W", "W", "W", "W", "W", "W", "W", "W", "W", "W", "W", "W", "W", "W", "W", "W", "W", "W", "W", "W", "W", "W", "W", "W", "W", "W", "W", "W", "W", "W", "W", "W", "W", "W", "W", "W", "W", "W", "W", "W", "W", "W", "W", "W", "W", "W", "W", "W", "W", "W", "W", "W", "W", "W", "W", "W", "W", "W", "W", "W", "Ag", "W", "W", "W", "W", "W", "W", "W", "W", "W", "W", "W", "W", "W", "W", "W", "W", "W", "W", "W", "W", "W", "W", "W", "W", "W", "W", "W", "W", "W", "W", "W", "W", "W", "W", "W", "W"], "cell": [[9.5064, 0.0, 0.0], [0.0, 10.020625, 0.0], [0.0, 0.0, 18.675206]], "positions": [[2.374177, 4.038763, 14.537868], [3.600139, 2.004874, 15.770527], [3.667418, 5.009616, 16.680246], [2.084489, 3.023318, 17.70461], [0.499986, 1.004853, 0.043319], [3.664644, 4.019989, 1.016484], [2.085884, 2.006137, 2.029086], [2.081402, 5.032624, 3.053939], [3.601121, 3.029863, 3.968761], [1.148215, 2.004874, 13.305211], [2.664137, -0.000113, 12.390543], [2.663864, 3.023318, 11.371127], [1.081977, 1.004934, 10.359214], [9.00301, 9.035869, 9.386112], [2.662469, 2.006137, 8.371445], [1.072828, 0.017295, 7.341494], [1.147233, 3.029863, 6.431771], [2.374177, 0.994258, 5.200265], [3.957964, 9.052728, 14.537345], [5.182037, 7.017522, 15.768853], [5.252325, 0.000625, 16.682667], [3.666997, 8.036489, 17.706979], [2.082106, 6.01574, 0.04149], [5.251743, 9.035869, 1.014419], [3.669159, 7.015133, 2.022904], [3.675526, 0.017295, 3.059037], [5.187649, 8.036303, 3.964289], [2.732953, 7.01752, 13.305204], [4.247376, 5.009532, 12.396468], [4.249306, 8.03642, 11.368187], [2.666247, 6.01574, 10.359041], [1.083709, 4.019989, 9.384047], [4.248181, 7.016128, 8.380642], [2.666952, 5.032624, 7.346592], [2.722387, 8.02854, 6.435382], [3.978952, 6.029324, 5.211135], [5.542167, 4.036401, 14.537505], [6.76953, 2.004434, 15.770694], [6.837231, 5.010745, 16.677169], [5.252256, 3.024161, 17.709195], [3.666376, 1.004934, 0.041317], [6.837149, 4.022978, 1.009168], [5.255849, 1.998369, 2.028928], [5.226535, 5.027658, 3.018461], [6.764358, 3.025565, 3.955061], [4.315959, 2.004237, 13.304235], [5.832472, 0.000526, 12.391755], [5.833306, 3.024022, 11.366921], [4.248368, 1.004853, 10.357212], [2.664544, 9.033809, 9.376583], [5.833311, 1.996864, 8.373237], [4.243103, 0.021048, 7.338995], [4.325417, 3.036434, 6.438165], [5.542416, 0.999797, 5.1988], [7.127377, 9.05349, 14.537868], [8.352644, 7.018064, 15.768], [8.422283, 0.000526, 16.683982], [6.836667, 8.035648, 17.70675], [5.249173, 6.015734, 0.028705], [8.422102, 9.033568, 1.01772], [6.834208, 7.017018, 2.010177], [6.843679, 0.015073, 3.057359], [8.373448, 8.040716, 3.936875], [5.90211, 7.018064, 13.307738], [7.417523, 5.010745, 12.398568], [7.418086, 8.035648, 11.368987], [5.833177, 6.016024, 10.374679], [4.24374, 4.019245, 9.388414], [7.420546, 7.017018, 8.390354], [5.82725, 5.022117, 7.411531], [5.881306, 8.040716, 6.463657], [7.127377, 5.835917, 5.200265], [8.712587, 4.036401, 14.538232], [0.432395, 2.004237, 15.771503], [0.500978, 5.009532, 16.679269], [8.421447, 3.024022, 17.708816], [6.836684, 1.003505, 0.040559], [0.504614, 4.019245, 1.012117], [8.421442, 1.996864, 2.027294], [8.427504, 5.022117, 2.989], [0.422937, 3.036434, 3.962367], [7.485224, 2.004434, 13.305044], [9.002429, 0.000625, 12.393069], [9.002497, 3.024161, 11.366542], [7.418069, 1.003505, 10.359972], [5.832651, 9.033568, 9.382811], [8.998904, 1.998369, 8.371603], [7.411075, 0.015073, 7.343172], [7.490396, 3.025565, 6.445471], [8.712338, 0.999797, 5.20173], [0.79039, 9.052728, 14.538392], [2.015402, 7.01752, 15.770534], [2.084217, -0.000113, 16.685194], [0.499047, 8.03642, 17.70755], [8.421577, 6.016024, 0.025852], [2.08381, 9.033809, 1.023948], [0.500172, 7.016128, 2.019889], [0.505252, 0.021048, 3.061536], [2.025967, 8.02854, 3.96515], [9.072717, 7.017522, 13.306885], [1.080937, 5.009616, 12.39549], [1.081356, 8.036489, 11.368758], [9.005581, 6.015734, 10.371825], [7.417605, 4.022978, 9.391363], [1.079194, 7.015133, 8.377627], [9.028219, 5.027658, 7.38207], [9.067105, 8.036303, 6.436242], [0.769403, 6.029324, 5.189396]]}, "relaxed_by_dft_angstrom": {"symbols": ["W", "W", "W", "W", "W", "W", "W", "W", "W", "W", "W", "W", "W", "W", "W", "W", "W", "W", "W", "W", "W", "W", "W", "W", "W", "W", "W", "W", "W", "W", "W", "W", "W", "W", "W", "W", "W", "W", "W", "W", "W", "W", "W", "W", "W", "W", "W", "W", "W", "W", "W", "W", "W", "W", "W", "W", "W", "W", "W", "W", "W", "W", "W", "W", "W", "W", "W", "W", "W", "W", "W", "Ag", "W", "W", "W", "W", "W", "W", "W", "W", "W", "W", "W", "W", "W", "W", "W", "W", "W", "W", "W", "W", "W", "W", "W", "W", "W", "W", "W", "W", "W", "W", "W", "W", "W", "W", "W", "W"], "cell": [[9.5064, 0.0, 0.0], [0.0, 10.020625, 0.0], [0.0, 0.0, 18.675206]], "positions": [[2.374177, 4.045375, 14.537869], [3.589787, 2.003753, 15.768804], [3.661397, 5.006689, 16.684119], [2.073681, 3.020999, 17.70725], [0.48946, 1.003092, 0.043032], [3.657908, 4.01997, 1.019856], [2.073351, 2.004906, 2.03299], [2.081905, 5.038308, 3.061165], [3.595493, 3.029622, 3.969734], [1.158566, 2.003753, 13.306933], [2.67426, -0.001131, 12.388153], [2.674673, 3.020999, 11.368487], [1.092076, 1.004907, 10.358098], [9.014004, 9.037426, 9.385344], [2.675003, 2.004906, 8.367541], [1.084245, 0.018797, 7.343428], [1.152861, 3.029622, 6.430797], [2.374177, 0.995713, 5.200266], [3.957546, 9.048211, 14.537626], [5.173127, 7.015863, 15.769954], [5.243056, -0.000907, 16.684344], [3.657032, 8.03455, 17.707728], [2.072207, 6.015285, 0.042006], [5.24075, 9.037426, 1.015187], [3.656818, 7.016429, 2.024807], [3.664109, 0.018797, 3.057104], [5.165544, 8.042876, 3.971463], [2.738893, 7.015401, 13.30354], [4.253635, 5.008816, 12.395016], [4.259807, 8.035306, 11.369566], [2.676147, 6.015285, 10.358525], [1.090446, 4.01997, 9.380675], [4.262434, 7.012768, 8.374946], [2.666449, 5.038308, 7.339366], [2.740115, 8.037352, 6.435477], [3.97446, 6.028175, 5.223488], [5.542105, 4.038369, 14.535852], [6.758162, 2.003372, 15.769142], [6.830727, 5.008887, 16.677749], [5.242542, 3.022298, 17.710294], [3.656278, 1.004907, 0.042433], [6.832688, 4.02319, 1.009541], [5.247184, 2.002606, 2.033185], [5.23177, 5.039972, 3.028842], [6.762514, 3.029156, 3.958939], [4.326289, 2.00189, 13.306032], [5.841318, -0.001202, 12.388739], [5.84323, 3.023678, 11.370425], [4.258894, 1.003092, 10.357499], [2.676106, 9.031681, 9.376734], [5.842081, 2.00037, 8.374274], [4.260423, 0.019834, 7.339878], [4.334146, 3.04365, 6.434811], [5.539353, 1.003355, 5.20059], [7.127377, 9.054318, 14.537869], [8.341208, 7.019287, 15.765688], [8.413436, -0.001202, 16.686998], [6.826783, 8.033929, 17.71048], [5.241383, 6.01522, 0.033119], [8.411212, 9.031556, 1.022842], [6.820305, 7.019049, 2.023434], [6.833887, 0.019967, 3.062927], [8.330662, 8.032867, 3.961526], [5.913546, 7.019287, 13.310049], [7.424026, 5.008887, 12.397988], [7.427971, 8.033929, 11.365257], [5.845305, 6.017057, 10.374294], [4.250489, 4.018376, 9.388501], [7.434448, 7.019049, 8.377097], [5.834186, 5.026509, 7.419765], [5.924091, 8.032867, 6.439006], [7.127377, 5.784571, 5.200266], [8.712648, 4.038369, 14.539885], [0.422065, 2.00189, 15.769705], [0.494719, 5.008816, 16.680722], [8.411523, 3.023678, 17.705312], [6.825926, 1.003861, 0.042747], [0.497865, 4.018376, 1.01203], [8.412672, 2.00037, 2.026257], [8.420568, 5.026509, 2.980766], [0.414208, 3.04365, 3.96572], [7.496592, 2.003372, 13.306596], [9.011698, -0.000907, 12.391393], [9.012212, 3.022298, 11.365443], [7.428828, 1.003861, 10.357784], [5.843542, 9.031556, 9.37769], [9.00757, 2.002606, 8.367346], [7.420866, 0.019967, 7.337604], [7.492239, 3.029156, 6.441592], [8.715401, 1.003355, 5.199941], [0.790808, 9.048211, 14.538111], [2.009461, 7.015401, 15.772197], [2.074094, -0.001131, 16.687584], [0.488547, 8.035306, 17.706171], [8.409449, 6.017057, 0.026237], [2.072247, 9.031681, 1.023797], [0.48592, 7.012768, 2.025585], [0.487931, 0.019834, 3.060653], [2.008239, 8.037352, 3.965054], [9.081626, 7.015863, 13.305783], [1.086957, 5.006689, 12.391618], [1.091322, 8.03455, 11.368009], [9.013371, 6.01522, 10.367412], [7.422066, 4.02319, 9.39099], [1.091535, 7.016429, 8.375724], [9.022984, 5.039972, 7.371689], [9.08921, 8.042876, 6.429068], [0.773894, 6.028175, 5.177043]]}}, {"cell": "Σ5(310) tilt boundary with one Ag", "site": "in place of one W, 0.1 Å from site 3, 13 neighbours at 2.72–3.24 Å and the next at 4.07", "energy_from_the_grain_eV": -0.586, "k_mesh": [4, 3, 2], "energy_eV": -1120084.3229567613, "stress_GPa": [[5.2387, -0.0441, -0.0363], [-0.0441, 3.2272, 0.1436], [-0.0363, 0.1436, 0.0642]], "total_site_moment_bohr_magnetons": 0.0, "start_made_by": "relaxation in the learned potential PET-OMat", "start_angstrom": {"symbols": ["W", "W", "W", "W", "W", "W", "W", "W", "W", "W", "W", "W", "W", "W", "W", "W", "W", "W", "W", "W", "W", "W", "W", "W", "W", "W", "W", "W", "W", "W", "W", "W", "W", "W", "W", "W", "W", "W", "W", "W", "W", "W", "W", "W", "W", "W", "W", "W", "W", "W", "W", "W", "W", "W", "W", "W", "W", "W", "W", "W", "W", "Ag", "W", "W", "W", "W", "W", "W", "W", "W", "W", "W", "W", "W", "W", "W", "W", "W", "W", "W", "W", "W", "W", "W", "W", "W", "W", "W", "W", "W", "W", "W", "W", "W", "W", "W", "W", "W", "W", "W", "W", "W", "W", "W", "W", "W", "W", "W"], "cell": [[9.5064, 0.0, 0.0], [0.0, 10.020625, 0.0], [0.0, 0.0, 18.675206]], "positions": [[2.373859, 4.042248, 14.536982], [3.595753, 2.009471, 15.76702], [3.663097, 5.015989, 16.680568], [2.078004, 3.028207, 17.707221], [0.492608, 1.008416, 0.034192], [3.654688, 4.032834, 1.014133], [2.077715, 2.004475, 2.02359], [2.078948, 5.026319, 3.050788], [3.596415, 3.013209, 3.961397], [1.152895, 2.004745, 13.302259], [2.6692, -0.000591, 12.391322], [2.671234, 3.022963, 11.366121], [1.087201, 1.002442, 10.35901], [9.010734, 9.030103, 9.378255], [2.669562, 2.00083, 8.376129], [1.088192, 0.014253, 7.349795], [1.161943, 3.025279, 6.4284], [2.377156, 0.977614, 5.198965], [3.959081, 9.050791, 14.537943], [5.181435, 7.02195, 15.772052], [5.247329, 0.004794, 16.680468], [3.66149, 8.039428, 17.71034], [2.074889, 6.025158, 0.038265], [5.235045, 9.032336, 1.014071], [3.65477, 7.01352, 2.027666], [3.673722, 0.018649, 3.045748], [5.114708, 8.000004, 3.981908], [2.737281, 7.014568, 13.303462], [4.25386, 5.009402, 12.390605], [4.25635, 8.032803, 11.366692], [2.673432, 6.012693, 10.360025], [1.08887, 4.020242, 9.380412], [4.255844, 7.010166, 8.373791], [2.66921, 5.025658, 7.357264], [2.741674, 8.025882, 6.42859], [3.955828, 5.975514, 5.207982], [5.543296, 4.041647, 14.535916], [6.765883, 2.00744, 15.77226], [6.831759, 5.01435, 16.679972], [5.245314, 3.032699, 17.69966], [3.658392, 1.008225, 0.034792], [6.827678, 4.034815, 1.01442], [5.225116, 2.033004, 1.997894], [5.252249, 5.020732, 3.057565], [6.766391, 2.994533, 3.946855], [4.322016, 2.004324, 13.30328], [5.838453, -0.000795, 12.39016], [5.840877, 3.02286, 11.366465], [4.257591, 1.001324, 10.359826], [2.67048, 9.02732, 9.3848], [5.841347, 1.999134, 8.375714], [4.252505, 0.014824, 7.356903], [4.324221, 3.010499, 6.430115], [5.511391, 0.974901, 5.284357], [7.127316, 9.052612, 14.53664], [8.348686, 7.02113, 15.770714], [8.416325, 0.004727, 16.676666], [6.829948, 8.040408, 17.707043], [5.245628, 6.016755, 0.041088], [8.427731, 9.02488, 0.995486], [6.819623, 7.031314, 2.033425], [6.86479, 0.080889, 3.118137], [8.338278, 8.001367, 3.985542], [5.906441, 7.014643, 13.304809], [7.422059, 5.010247, 12.390025], [7.424959, 8.033092, 11.366313], [5.842591, 6.012155, 10.35959], [4.258751, 4.01944, 9.381208], [7.427913, 7.009381, 8.37267], [5.839877, 5.022434, 7.351254], [5.913458, 8.019361, 6.429193], [7.132134, 5.985064, 5.196702], [8.711619, 4.043175, 14.535421], [0.426645, 2.010525, 15.76635], [0.494629, 5.016061, 16.681238], [8.416168, 3.032825, 17.69722], [6.829657, 1.004261, 0.04895], [0.493899, 4.031536, 1.01345], [8.438279, 2.038025, 1.989901], [8.415114, 5.029568, 3.054606], [0.423889, 3.01432, 3.957417], [7.490456, 2.004927, 13.304168], [9.006407, -0.000343, 12.389954], [9.008459, 3.023199, 11.366031], [7.42657, 1.002057, 10.355935], [5.84236, 9.027185, 9.380477], [9.009163, 2.002983, 8.372527], [7.425079, 0.010877, 7.344511], [7.490409, 3.023623, 6.430048], [8.764189, 1.01819, 5.262646], [0.78939, 9.05221, 14.537384], [2.012513, 7.019991, 15.766363], [2.078831, 0.002049, 16.684767], [0.495419, 8.037498, 17.705886], [8.411588, 6.016174, 0.03978], [2.073544, 9.038105, 1.023434], [0.484512, 7.013198, 2.031956], [0.469016, 0.016873, 3.051418], [1.99982, 8.040511, 3.962608], [9.074839, 7.015259, 13.304369], [1.084441, 5.010268, 12.390211], [1.08641, 8.033451, 11.365567], [9.010803, 6.012698, 10.358812], [7.426878, 4.018947, 9.380209], [1.088627, 7.010906, 8.371117], [9.009331, 5.02336, 7.349355], [9.080563, 8.021009, 6.422296], [0.7989, 5.982867, 5.200735]]}, "relaxed_by_dft_angstrom": {"symbols": ["W", "W", "W", "W", "W", "W", "W", "W", "W", "W", "W", "W", "W", "W", "W", "W", "W", "W", "W", "W", "W", "W", "W", "W", "W", "W", "W", "W", "W", "W", "W", "W", "W", "W", "W", "W", "W", "W", "W", "W", "W", "W", "W", "W", "W", "W", "W", "W", "W", "W", "W", "W", "W", "W", "W", "W", "W", "W", "W", "W", "W", "Ag", "W", "W", "W", "W", "W", "W", "W", "W", "W", "W", "W", "W", "W", "W", "W", "W", "W", "W", "W", "W", "W", "W", "W", "W", "W", "W", "W", "W", "W", "W", "W", "W", "W", "W", "W", "W", "W", "W", "W", "W", "W", "W", "W", "W", "W", "W"], "cell": [[9.5064, 0.0, 0.0], [0.0, 10.020625, 0.0], [0.0, 0.0, 18.675206]], "positions": [[2.370891, 4.047366, 14.53764], [3.594001, 2.010011, 15.765974], [3.66356, 5.016747, 16.678262], [2.075351, 3.032837, 17.704428], [0.490718, 1.013458, 0.034979], [3.652568, 4.039298, 1.012483], [2.071206, 2.006973, 2.021196], [2.076883, 5.030068, 3.049988], [3.58867, 3.01408, 3.964588], [1.156963, 2.004963, 13.303338], [2.670676, -0.00211, 12.391422], [2.6731, 3.021707, 11.366737], [1.088337, 1.002962, 10.358896], [9.011448, 9.030922, 9.375908], [2.67335, 2.002596, 8.375764], [1.086458, 0.014036, 7.353282], [1.169816, 3.019534, 6.428188], [2.377658, 0.971425, 5.1984], [3.956687, 9.048529, 14.535812], [5.180516, 7.022125, 15.77426], [5.244468, 0.00821, 16.68112], [3.65372, 8.039693, 17.704358], [2.073964, 6.027377, 0.037296], [5.229545, 9.03615, 1.01153], [3.655674, 7.018057, 2.034108], [3.67984, 0.025231, 3.051007], [5.125855, 8.010333, 3.984483], [2.741217, 7.013835, 13.306475], [4.256835, 5.006797, 12.390438], [4.257557, 8.031072, 11.365802], [2.673601, 6.010444, 10.360588], [1.091119, 4.020165, 9.378465], [4.255929, 7.005741, 8.375052], [2.672601, 5.023814, 7.351249], [2.735536, 8.024578, 6.428924], [3.959988, 5.985258, 5.216218], [5.541647, 4.039508, 14.536497], [6.764116, 2.005134, 15.777141], [6.831258, 5.016051, 16.678766], [5.244955, 3.032766, 17.698186], [3.655327, 1.013685, 0.035563], [6.825513, 4.040993, 1.014546], [5.213544, 2.041641, 2.001932], [5.251045, 5.022116, 3.060145], [6.761846, 2.988934, 3.947412], [4.324493, 2.003879, 13.304126], [5.839937, -0.003979, 12.387779], [5.84348, 3.020698, 11.367056], [4.258985, 0.999572, 10.358759], [2.671742, 9.026367, 9.38567], [5.845622, 1.995838, 8.374713], [4.246614, 0.011671, 7.357732], [4.33282, 2.999948, 6.427294], [5.518933, 0.949725, 5.291118], [7.124953, 9.053036, 14.53434], [8.345294, 7.024444, 15.770659], [8.411744, 0.0083, 16.676778], [6.825927, 8.042794, 17.706649], [5.241779, 6.019395, 0.042834], [8.43585, 9.024487, 0.992316], [6.817181, 7.042359, 2.033385], [6.88085, 0.084023, 3.087151], [8.335913, 7.999718, 3.996654], [5.907585, 7.014459, 13.306292], [7.424627, 5.008899, 12.390368], [7.426677, 8.031301, 11.366328], [5.84348, 6.011005, 10.360087], [4.260994, 4.016639, 9.379069], [7.430504, 7.005564, 8.373623], [5.840994, 5.018623, 7.353472], [5.90406, 8.009057, 6.433948], [7.139766, 5.980992, 5.194603], [8.707864, 4.043939, 14.536325], [0.423373, 2.011949, 15.765815], [0.492934, 5.018488, 16.679404], [8.412236, 3.033367, 17.695219], [6.829039, 1.004626, 0.058054], [0.491794, 4.036447, 1.012132], [8.428419, 2.048875, 1.993581], [8.41278, 5.033364, 3.053571], [0.421127, 3.018583, 3.960762], [7.493127, 2.004939, 13.303962], [9.007533, -0.001492, 12.388748], [9.009514, 3.021787, 11.366916], [7.428208, 1.000449, 10.354827], [5.845421, 9.025849, 9.377064], [9.009364, 2.002124, 8.371267], [7.418468, 0.004104, 7.334564], [7.487708, 3.022341, 6.428933], [8.782337, 1.001178, 5.261996], [0.787949, 9.05341, 14.533818], [2.007694, 7.020592, 15.766819], [2.076702, 0.006943, 16.685079], [0.492709, 8.039847, 17.70248], [8.407931, 6.017385, 0.038489], [2.075487, 9.041647, 1.024239], [0.485819, 7.016038, 2.032872], [0.468714, 0.020294, 3.055986], [1.997339, 8.035238, 3.961804], [9.078645, 7.016041, 13.306512], [1.086109, 5.007798, 12.388962], [1.087733, 8.032066, 11.365496], [9.011604, 6.01214, 10.358025], [7.429219, 4.016994, 9.380341], [1.091375, 7.007214, 8.372016], [9.011072, 5.019823, 7.348537], [9.079919, 8.019178, 6.424978], [0.80027, 5.984979, 5.206762]]}}, {"cell": "clean Σ5(210) tilt boundary", "k_mesh": [4, 5, 2], "energy_eV": -873348.3189772194, "stress_GPa": [[3.3706, -0.0, -0.0], [-0.0, 5.5311, -0.2072], [-0.0, -0.2072, -0.4242]], "total_site_moment_bohr_magnetons": 0.0, "start_made_by": "relaxation in the learned potential PET-OMat", "start_angstrom": {"symbols": ["W", "W", "W", "W", "W", "W", "W", "W", "W", "W", "W", "W", "W", "W", "W", "W", "W", "W", "W", "W", "W", "W", "W", "W", "W", "W", "W", "W", "W", "W", "W", "W", "W", "W", "W", "W", "W", "W", "W", "W", "W", "W", "W", "W", "W", "W", "W", "W", "W", "W", "W", "W", "W", "W", "W", "W", "W", "W", "W", "W", "W", "W", "W", "W", "W", "W", "W", "W", "W", "W", "W", "W", "W", "W", "W", "W", "W", "W", "W", "W", "W", "W", "W", "W"], "cell": [[9.5064, 0.0, 0.0], [0.0, 7.085652, -0.0], [0.0, 3.306638, 20.520443]], "positions": [[3.970209, 3.600212, 15.519647], [0.779628, 8.123897, 16.835357], [2.358479, 5.814654, 17.08991], [0.761426, 3.705088, 18.057112], [2.355851, 8.637612, 18.879548], [0.770476, 6.485884, 19.421484], [2.352271, 4.395196, 20.117152], [0.767871, 5.997324, 0.43363], [2.354876, 3.906635, 1.129298], [0.771451, 1.754907, 1.671234], [2.345826, 6.687431, 2.49367], [0.774079, 4.577866, 3.460872], [2.364028, 2.268622, 3.715425], [8.723409, 6.792307, 5.031135], [2.373225, 8.440734, 14.781387], [0.788469, 6.260238, 14.281491], [2.377151, 4.167662, 13.43645], [0.790632, 9.103131, 12.713477], [2.374877, 6.957608, 12.073892], [0.790309, 4.85036, 11.343354], [2.374733, 2.725587, 10.60598], [0.790333, 7.666932, 9.944802], [2.374709, 5.542159, 9.207428], [0.790477, 3.434911, 8.47689], [2.375032, 1.289388, 7.837305], [0.792751, 6.224857, 7.114332], [2.372869, 4.132281, 6.269291], [0.788825, 1.951785, 5.769395], [7.139009, 3.600212, 15.519647], [3.948428, 8.123897, 16.835357], [5.527279, 5.814654, 17.08991], [3.930226, 3.705088, 18.057112], [5.524651, 8.637612, 18.879548], [3.939276, 6.485884, 19.421484], [5.521071, 4.395196, 20.117152], [3.936671, 5.997324, 0.43363], [5.523676, 3.906635, 1.129298], [3.940251, 1.754907, 1.671234], [5.514626, 6.687431, 2.49367], [3.942879, 4.577866, 3.460872], [5.532828, 2.268622, 3.715425], [2.385809, 6.792307, 5.031135], [5.542025, 8.440734, 14.781387], [3.957269, 6.260238, 14.281491], [5.545951, 4.167662, 13.43645], [3.959432, 9.103131, 12.713477], [5.543677, 6.957608, 12.073892], [3.959109, 4.85036, 11.343354], [5.543533, 2.725587, 10.60598], [3.959133, 7.666932, 9.944802], [5.543509, 5.542159, 9.207428], [3.959277, 3.434911, 8.47689], [5.543832, 1.289388, 7.837305], [3.961551, 6.224857, 7.114332], [5.541669, 4.132281, 6.269291], [3.957625, 1.951785, 5.769395], [0.801409, 3.600212, 15.519647], [7.117228, 8.123897, 16.835357], [8.696079, 5.814654, 17.08991], [7.099026, 3.705088, 18.057112], [8.693451, 8.637612, 18.879548], [7.108076, 6.485884, 19.421484], [8.689871, 4.395196, 20.117152], [7.105471, 5.997324, 0.43363], [8.692476, 3.906635, 1.129298], [7.109051, 1.754907, 1.671234], [8.683426, 6.687431, 2.49367], [7.111679, 4.577866, 3.460872], [8.701628, 2.268622, 3.715425], [5.554609, 6.792307, 5.031135], [8.710825, 8.440734, 14.781387], [7.126069, 6.260238, 14.281491], [8.714751, 4.167662, 13.43645], [7.128232, 9.103131, 12.713477], [8.712477, 6.957608, 12.073892], [7.127909, 4.85036, 11.343354], [8.712333, 2.725587, 10.60598], [7.127933, 7.666932, 9.944802], [8.712309, 5.542159, 9.207428], [7.128077, 3.434911, 8.47689], [8.712632, 1.289388, 7.837305], [7.130351, 6.224857, 7.114332], [8.710469, 4.132281, 6.269291], [7.126425, 1.951785, 5.769395]]}, "relaxed_by_dft_angstrom": {"symbols": ["W", "W", "W", "W", "W", "W", "W", "W", "W", "W", "W", "W", "W", "W", "W", "W", "W", "W", "W", "W", "W", "W", "W", "W", "W", "W", "W", "W", "W", "W", "W", "W", "W", "W", "W", "W", "W", "W", "W", "W", "W", "W", "W", "W", "W", "W", "W", "W", "W", "W", "W", "W", "W", "W", "W", "W", "W", "W", "W", "W", "W", "W", "W", "W", "W", "W", "W", "W", "W", "W", "W", "W", "W", "W", "W", "W", "W", "W", "W", "W", "W", "W", "W", "W"], "cell": [[9.5064, 0.0, 0.0], [0.0, 7.085652, 0.0], [0.0, 3.306638, 20.520443]], "positions": [[3.996915, 3.588903, 15.539296], [0.775267, 8.171619, 16.817255], [2.34788, 5.810677, 17.122332], [0.736823, 3.701571, 18.064305], [2.341086, 8.6205, 18.886133], [0.757346, 6.487982, 19.422564], [2.335511, 4.38627, 20.125752], [0.751111, 6.006249, 0.42503], [2.341746, 3.904537, 1.128218], [0.756686, 1.772019, 1.664649], [2.321223, 6.690948, 2.486477], [0.76348, 4.581842, 3.42845], [2.359667, 2.2209, 3.733527], [8.750115, 6.803617, 5.011486], [2.380183, 8.383916, 14.762069], [0.794782, 6.221426, 14.262288], [2.389247, 4.145923, 13.441897], [0.799712, 9.100869, 12.711982], [2.382005, 6.95183, 12.055969], [0.797826, 4.84338, 11.342468], [2.383155, 2.723658, 10.603787], [0.798755, 7.668861, 9.946995], [2.382226, 5.549139, 9.208314], [0.797605, 3.440689, 8.494813], [2.384112, 1.29165, 7.8388], [0.804847, 6.246596, 7.108885], [2.379182, 4.171093, 6.288494], [0.795783, 2.008603, 5.788713], [7.165715, 3.588903, 15.539296], [3.944067, 8.171619, 16.817255], [5.51668, 5.810677, 17.122332], [3.905623, 3.701571, 18.064305], [5.509886, 8.6205, 18.886133], [3.926146, 6.487982, 19.422564], [5.504311, 4.38627, 20.125752], [3.919911, 6.006249, 0.42503], [5.510546, 3.904537, 1.128218], [3.925486, 1.772019, 1.664649], [5.490023, 6.690948, 2.486477], [3.93228, 4.581842, 3.42845], [5.528467, 2.2209, 3.733527], [2.412515, 6.803617, 5.011486], [5.548983, 8.383916, 14.762069], [3.963582, 6.221426, 14.262288], [5.558047, 4.145923, 13.441897], [3.968512, 9.100869, 12.711982], [5.550805, 6.95183, 12.055969], [3.966626, 4.84338, 11.342468], [5.551955, 2.723658, 10.603787], [3.967555, 7.668861, 9.946995], [5.551026, 5.549139, 9.208314], [3.966405, 3.440689, 8.494813], [5.552912, 1.29165, 7.8388], [3.973647, 6.246596, 7.108885], [5.547982, 4.171093, 6.288494], [3.964583, 2.008603, 5.788713], [0.828115, 3.588903, 15.539296], [7.112867, 8.171619, 16.817255], [8.68548, 5.810677, 17.122332], [7.074423, 3.701571, 18.064305], [8.678686, 8.6205, 18.886133], [7.094946, 6.487982, 19.422564], [8.673111, 4.38627, 20.125752], [7.088711, 6.006249, 0.42503], [8.679346, 3.904537, 1.128218], [7.094286, 1.772019, 1.664649], [8.658823, 6.690948, 2.486477], [7.10108, 4.581842, 3.42845], [8.697267, 2.2209, 3.733527], [5.581315, 6.803617, 5.011486], [8.717783, 8.383916, 14.762069], [7.132382, 6.221426, 14.262288], [8.726847, 4.145923, 13.441897], [7.137312, 9.100869, 12.711982], [8.719605, 6.95183, 12.055969], [7.135426, 4.84338, 11.342468], [8.720755, 2.723658, 10.603787], [7.136355, 7.668861, 9.946995], [8.719826, 5.549139, 9.208314], [7.135205, 3.440689, 8.494813], [8.721712, 1.29165, 7.8388], [7.142447, 6.246596, 7.108885], [8.716782, 4.171093, 6.288494], [7.133383, 2.008603, 5.788713]]}}, {"cell": "Σ5(210) tilt boundary with one Ag", "site": "in place of one W, 0.1 Å from site 1, 12 neighbours at 2.59–3.30 Å and the next at 3.94", "energy_from_the_grain_eV": -1.715, "k_mesh": [4, 5, 2], "energy_eV": -870554.0868228419, "stress_GPa": [[3.3798, 0.0466, -0.428], [0.0466, 5.297, -0.1123], [-0.428, -0.1123, -0.8508]], "total_site_moment_bohr_magnetons": 0.0, "start_made_by": "relaxation in the learned potential PET-OMat", "start_angstrom": {"symbols": ["W", "W", "W", "W", "W", "W", "W", "W", "W", "W", "W", "W", "W", "W", "W", "W", "W", "W", "W", "W", "W", "W", "W", "W", "W", "W", "W", "W", "Ag", "W", "W", "W", "W", "W", "W", "W", "W", "W", "W", "W", "W", "W", "W", "W", "W", "W", "W", "W", "W", "W", "W", "W", "W", "W", "W", "W", "W", "W", "W", "W", "W", "W", "W", "W", "W", "W", "W", "W", "W", "W", "W", "W", "W", "W", "W", "W", "W", "W", "W", "W", "W", "W", "W", "W"], "cell": [[9.5064, 0.0, 0.0], [0.0, 7.085652, 0.0], [0.0, 3.306638, 20.520443]], "positions": [[3.936646, 3.565905, 15.52317], [0.770105, 8.158928, 16.820048], [2.358793, 5.78685, 17.139586], [0.763921, 3.692636, 18.069272], [2.354618, 8.612803, 18.886064], [0.772134, 6.480038, 19.427605], [2.352607, 4.378525, 20.137818], [0.768141, 5.999025, 0.428104], [2.356251, 3.899213, 1.133864], [0.773467, 1.767622, 1.675458], [2.344733, 6.6875, 2.491723], [0.774878, 4.583593, 3.43322], [2.365047, 2.223176, 3.740003], [8.730134, 6.809313, 5.016387], [2.376404, 8.375244, 14.767573], [0.784974, 6.224367, 14.265081], [2.381548, 4.15438, 13.432596], [0.7939, 9.107503, 12.713123], [2.376569, 6.963254, 12.056901], [0.795363, 4.856123, 11.340631], [2.377865, 2.732244, 10.608304], [0.793604, 7.679312, 9.946376], [2.376956, 5.558995, 9.207816], [0.792141, 3.452028, 8.497436], [2.378526, 1.301963, 7.843368], [0.796853, 6.256674, 7.113407], [2.375751, 4.180853, 6.290594], [0.791568, 2.01599, 5.795665], [7.149385, 3.635142, 15.590192], [3.959988, 8.158928, 16.820048], [5.525052, 5.811375, 17.137292], [3.925544, 3.692636, 18.069272], [5.52441, 8.610515, 18.889158], [3.940367, 6.480038, 19.427605], [5.525261, 4.375487, 20.136345], [3.937073, 5.999025, 0.428104], [5.523967, 3.896991, 1.135195], [3.935768, 1.767622, 1.675458], [5.510748, 6.688414, 2.490394], [3.942707, 4.583593, 3.43322], [5.531567, 2.224276, 3.741778], [2.396185, 6.810984, 5.015936], [5.547396, 8.385953, 14.760225], [3.966527, 6.224367, 14.265081], [5.538401, 4.165903, 13.435086], [3.963152, 9.107503, 12.713123], [5.547141, 6.964854, 12.055986], [3.958548, 4.856123, 11.340631], [5.546218, 2.735029, 10.606461], [3.962125, 7.679312, 9.946376], [5.546912, 5.559448, 9.214334], [3.960996, 3.452028, 8.497436], [5.547491, 1.301648, 7.843084], [3.966242, 6.256674, 7.113407], [5.544827, 4.181773, 6.292534], [3.961239, 2.01599, 5.795665], [0.855724, 3.565905, 15.52317], [7.118247, 8.055994, 16.819566], [8.698933, 5.811375, 17.137292], [7.097933, 3.664452, 18.169487], [8.691225, 8.610515, 18.889158], [7.109451, 6.482625, 19.44979], [8.686352, 4.375487, 20.136345], [7.105807, 5.995831, 0.439878], [8.694934, 3.896991, 1.135195], [7.107818, 1.765702, 1.682801], [8.685118, 6.688414, 2.490394], [7.111993, 4.580363, 3.438906], [8.704926, 2.224276, 3.741778], [5.568635, 6.809313, 5.016387], [8.711811, 8.385953, 14.760225], [7.128951, 6.220207, 14.232554], [8.731095, 4.165903, 13.435086], [7.131726, 9.122795, 12.724208], [8.712397, 6.964854, 12.055986], [7.130156, 4.850875, 11.344126], [8.715912, 2.735029, 10.606461], [7.131065, 7.683588, 9.955527], [8.713399, 5.559448, 9.214334], [7.129769, 3.450675, 8.497504], [8.71596, 1.301648, 7.843084], [7.134748, 6.258699, 7.118207], [8.713074, 4.181773, 6.292534], [7.129604, 2.017075, 5.79413]]}, "relaxed_by_dft_angstrom": {"symbols": ["W", "W", "W", "W", "W", "W", "W", "W", "W", "W", "W", "W", "W", "W", "W", "W", "W", "W", "W", "W", "W", "W", "W", "W", "W", "W", "W", "W", "Ag", "W", "W", "W", "W", "W", "W", "W", "W", "W", "W", "W", "W", "W", "W", "W", "W", "W", "W", "W", "W", "W", "W", "W", "W", "W", "W", "W", "W", "W", "W", "W", "W", "W", "W", "W", "W", "W", "W", "W", "W", "W", "W", "W", "W", "W", "W", "W", "W", "W", "W", "W", "W", "W", "W", "W"], "cell": [[9.5064, 0.0, 0.0], [0.0, 7.085652, 0.0], [0.0, 3.306638, 20.520443]], "positions": [[3.973032, 3.566842, 15.497108], [0.742215, 8.134004, 16.823825], [2.321168, 5.794032, 17.131924], [0.689709, 3.678912, 18.076234], [2.303023, 8.606151, 18.881567], [0.71859, 6.473171, 19.433943], [2.288782, 4.367328, 20.136814], [0.69874, 5.982496, 0.428593], [2.297446, 3.887816, 1.135031], [0.712819, 1.74908, 1.676436], [2.231974, 6.675138, 2.496525], [0.73759, 4.558059, 3.433469], [2.34692, 2.220653, 3.73999], [8.872999, 6.80422, 4.999154], [2.398095, 8.392623, 14.765174], [0.807414, 6.230698, 14.279052], [2.412346, 4.166067, 13.419664], [0.824929, 9.116229, 12.717328], [2.408627, 6.979438, 12.055816], [0.826885, 4.869405, 11.341891], [2.413833, 2.743323, 10.604878], [0.831048, 7.691575, 9.947133], [2.412942, 5.572058, 9.206258], [0.830625, 3.466289, 8.496567], [2.42333, 1.312855, 7.847017], [0.857919, 6.270444, 7.120296], [2.405039, 4.191591, 6.29243], [0.828076, 2.024037, 5.801422], [7.153802, 3.64054, 15.574376], [3.952001, 8.152586, 16.825853], [5.481252, 5.802762, 17.164105], [3.853403, 3.684247, 18.047632], [5.478937, 8.604034, 18.896182], [3.885377, 6.473733, 19.428551], [5.465479, 4.368957, 20.127874], [3.866271, 5.986781, 0.424294], [5.462887, 3.885073, 1.141142], [3.872072, 1.750782, 1.675183], [5.39916, 6.67744, 2.49135], [3.904397, 4.564439, 3.434554], [5.512448, 2.220505, 3.746853], [2.511461, 6.809622, 5.004255], [5.564991, 8.422802, 14.7684], [3.983461, 6.233716, 14.266869], [5.568414, 4.176766, 13.404471], [3.991098, 9.113553, 12.709046], [5.583592, 6.977874, 12.061285], [3.994583, 4.869121, 11.337745], [5.58521, 2.74439, 10.601655], [4.000644, 7.690047, 9.942447], [5.584848, 5.571749, 9.211099], [3.998885, 3.466161, 8.49342], [5.592975, 1.311377, 7.841526], [4.025801, 6.267689, 7.112555], [5.575958, 4.193955, 6.287497], [3.994381, 2.021831, 5.799941], [0.949499, 3.560317, 15.531265], [7.100598, 7.970115, 16.827664], [8.656537, 5.804482, 17.15807], [7.037702, 3.617651, 18.166162], [8.634831, 8.59958, 18.888962], [7.055572, 6.462581, 19.466395], [8.616314, 4.364652, 20.131363], [7.036552, 5.97602, 0.454475], [8.636364, 3.881519, 1.13772], [7.045647, 1.747883, 1.69015], [8.572842, 6.671755, 2.494961], [7.074458, 4.559514, 3.45585], [8.688156, 2.218442, 3.745333], [5.678387, 6.81366, 5.002903], [8.722401, 8.429976, 14.77287], [7.15369, 6.241552, 14.223141], [8.766839, 4.175999, 13.433102], [7.161087, 9.133446, 12.724443], [8.742047, 6.977748, 12.067057], [7.167078, 4.861819, 11.336874], [8.751528, 2.746329, 10.606948], [7.169492, 7.693403, 9.955086], [8.74987, 5.57282, 9.213521], [7.168911, 3.462656, 8.490978], [8.76179, 1.312477, 7.8422], [7.196269, 6.270058, 7.110597], [8.745621, 4.196006, 6.285939], [7.165512, 2.021922, 5.795005]]}}, {"cell": "Σ5(210) tilt boundary with one Ag", "site": "in place of one W, 0.0 Å from site 4, 12 neighbours at 2.60–3.26 Å and the next at 4.02", "energy_from_the_grain_eV": -1.707, "k_mesh": [4, 5, 2], "energy_eV": -870554.0724153323, "stress_GPa": [[3.4542, -0.0342, -0.2563], [-0.0342, 4.8351, 0.5238], [-0.2563, 0.5238, -1.3024]], "total_site_moment_bohr_magnetons": 0.0, "start_made_by": "relaxation in the learned potential PET-OMat", "start_angstrom": {"symbols": ["W", "W", "W", "Ag", "W", "W", "W", "W", "W", "W", "W", "W", "W", "W", "W", "W", "W", "W", "W", "W", "W", "W", "W", "W", "W", "W", "W", "W", "W", "W", "W", "W", "W", "W", "W", "W", "W", "W", "W", "W", "W", "W", "W", "W", "W", "W", "W", "W", "W", "W", "W", "W", "W", "W", "W", "W", "W", "W", "W", "W", "W", "W", "W", "W", "W", "W", "W", "W", "W", "W", "W", "W", "W", "W", "W", "W", "W", "W", "W", "W", "W", "W", "W", "W"], "cell": [[9.5064, 0.0, 0.0], [0.0, 7.085652, 0.0], [0.0, 3.306638, 20.520443]], "positions": [[4.011654, 3.58667, 15.571887], [0.780646, 7.961939, 16.843754], [2.388387, 5.697198, 16.512646], [0.760332, 3.700778, 18.082628], [2.35673, 8.536544, 18.914193], [0.77185, 6.406084, 19.457392], [2.364505, 4.33273, 20.191556], [0.768206, 5.952329, 0.444147], [2.352515, 3.853692, 1.153966], [0.770217, 1.723203, 1.702307], [2.345845, 6.65118, 2.510472], [0.774392, 4.558448, 3.449576], [2.36524, 2.201496, 3.757793], [8.733633, 6.811041, 5.029744], [2.374506, 8.450844, 14.788712], [0.79135, 6.303798, 14.211004], [2.380443, 4.216829, 13.49024], [0.794125, 9.16629, 12.727315], [2.378392, 7.022724, 12.054694], [0.792555, 4.90258, 11.360916], [2.377457, 2.786603, 10.623738], [0.793464, 7.728025, 9.95281], [2.376202, 5.599309, 9.224616], [0.792168, 3.489518, 8.508877], [2.378231, 1.335795, 7.857556], [0.797147, 6.285254, 7.126871], [2.375868, 4.202529, 6.299088], [0.792003, 2.035996, 5.813587], [7.118314, 3.58667, 15.571887], [3.935977, 8.093999, 16.837298], [5.527592, 5.717329, 17.231726], [3.923392, 3.621633, 18.126811], [5.523417, 8.558827, 18.8985], [3.929712, 6.411933, 19.432728], [5.521406, 4.320718, 20.161997], [3.939212, 5.940187, 0.446956], [5.52505, 3.853657, 1.143019], [3.943558, 1.726614, 1.696315], [5.513532, 6.651217, 2.505426], [3.943625, 4.554224, 3.458924], [5.533846, 2.209794, 3.760628], [2.396335, 6.811041, 5.029744], [5.545203, 8.438907, 14.788225], [3.964907, 6.295, 14.236743], [5.550347, 4.214893, 13.458025], [3.960958, 9.167313, 12.727357], [5.545368, 7.022275, 12.052677], [3.960661, 4.902727, 11.354503], [5.546664, 2.785449, 10.619112], [3.963104, 7.727949, 9.956097], [5.545755, 5.5976, 9.225133], [3.960333, 3.488522, 8.507645], [5.547325, 1.335202, 7.856831], [3.965749, 6.286791, 7.128083], [5.54455, 4.20384, 6.299595], [3.961462, 2.035867, 5.812137], [0.811784, 3.540521, 15.498835], [7.131715, 8.093999, 16.837298], [8.666797, 5.697198, 16.512646], [7.103672, 3.621633, 18.126811], [8.690104, 8.536544, 18.914193], [7.120388, 6.411933, 19.432728], [8.678307, 4.33273, 20.191556], [7.1036, 5.940187, 0.446956], [8.697585, 3.853692, 1.153966], [7.103276, 1.726614, 1.696315], [8.681219, 6.65118, 2.510472], [7.111559, 4.554224, 3.458924], [8.702452, 2.201496, 3.757793], [5.564984, 6.811141, 5.028815], [8.7159, 8.450844, 14.788712], [7.124193, 6.295, 14.236743], [8.720251, 4.216829, 13.49024], [7.133692, 9.167313, 12.727357], [8.712344, 7.022724, 12.054694], [7.130849, 4.902727, 11.354503], [8.71587, 2.786603, 10.623738], [7.130224, 7.727949, 9.956097], [8.715308, 5.599309, 9.224616], [7.130403, 3.488522, 8.507645], [8.716418, 1.335795, 7.857556], [7.134945, 6.286791, 7.128083], [8.713232, 4.202529, 6.299088], [7.128944, 2.035867, 5.812137]]}, "relaxed_by_dft_angstrom": {"symbols": ["W", "W", "W", "Ag", "W", "W", "W", "W", "W", "W", "W", "W", "W", "W", "W", "W", "W", "W", "W", "W", "W", "W", "W", "W", "W", "W", "W", "W", "W", "W", "W", "W", "W", "W", "W", "W", "W", "W", "W", "W", "W", "W", "W", "W", "W", "W", "W", "W", "W", "W", "W", "W", "W", "W", "W", "W", "W", "W", "W", "W", "W", "W", "W", "W", "W", "W", "W", "W", "W", "W", "W", "W", "W", "W", "W", "W", "W", "W", "W", "W", "W", "W", "W", "W"], "cell": [[9.5064, 0.0, 0.0], [0.0, 7.085652, 0.0], [0.0, 3.306638, 20.520443]], "positions": [[3.993927, 3.573096, 15.567934], [0.779373, 7.865549, 16.860964], [2.404456, 5.66173, 16.428729], [0.76126, 3.705949, 18.074606], [2.346312, 8.541297, 18.909526], [0.759586, 6.404603, 19.496119], [2.354601, 4.337269, 20.187961], [0.751833, 5.959419, 0.439114], [2.335639, 3.847263, 1.154157], [0.755988, 1.704387, 1.716243], [2.312902, 6.644631, 2.507531], [0.763917, 4.550595, 3.431244], [2.362881, 2.203056, 3.762345], [8.774198, 6.821683, 5.024583], [2.368378, 8.479507, 14.78783], [0.793148, 6.314661, 14.211842], [2.371417, 4.219981, 13.478521], [0.796893, 9.158396, 12.715609], [2.383801, 7.023652, 12.056552], [0.799314, 4.910302, 11.354525], [2.385824, 2.79083, 10.621831], [0.801358, 7.731194, 9.949303], [2.385342, 5.606531, 9.220368], [0.801129, 3.497379, 8.50925], [2.388533, 1.344816, 7.858411], [0.814562, 6.293105, 7.12868], [2.385821, 4.211003, 6.299999], [0.801272, 2.048931, 5.816438], [7.129036, 3.574129, 15.559614], [3.925751, 8.090654, 16.856906], [5.522851, 5.715518, 17.228778], [3.94192, 3.604353, 18.140777], [5.513108, 8.552399, 18.911709], [3.923045, 6.405561, 19.439522], [5.508148, 4.319052, 20.175246], [3.923176, 5.93496, 0.458178], [5.510699, 3.853875, 1.153306], [3.928402, 1.716576, 1.704295], [5.481987, 6.644373, 2.517554], [3.933906, 4.540006, 3.469024], [5.529395, 2.217258, 3.767763], [2.43243, 6.818576, 5.026105], [5.545884, 8.465223, 14.798342], [3.963271, 6.323705, 14.245824], [5.550896, 4.227456, 13.464271], [3.966583, 9.166086, 12.730101], [5.55099, 7.023002, 12.059878], [3.971757, 4.910432, 11.356365], [5.553269, 2.790894, 10.624575], [3.971607, 7.73303, 9.957323], [5.553667, 5.602727, 9.220986], [3.970462, 3.497584, 8.504879], [5.558579, 1.344394, 7.858794], [3.982623, 6.296236, 7.130769], [5.552699, 4.212219, 6.292694], [3.972027, 2.043566, 5.811644], [0.801404, 3.491138, 15.488536], [7.132696, 8.080031, 16.857212], [8.669114, 5.670147, 16.437064], [7.060906, 3.598317, 18.133671], [8.685987, 8.540597, 18.904924], [7.105862, 6.402524, 19.436397], [8.661352, 4.33613, 20.181097], [7.088451, 5.934222, 0.455375], [8.684282, 3.846826, 1.151845], [7.090648, 1.714805, 1.702554], [8.653929, 6.644242, 2.506683], [7.101035, 4.541169, 3.465249], [8.694696, 2.205056, 3.76145], [5.604172, 6.822463, 5.034089], [8.723851, 8.47908, 14.791944], [7.130568, 6.323743, 14.245364], [8.729912, 4.220257, 13.477363], [7.134646, 9.16458, 12.729219], [8.719086, 7.023916, 12.056661], [7.132829, 4.910211, 11.356863], [8.720862, 2.790845, 10.621673], [7.137284, 7.732458, 9.956867], [8.722262, 5.606955, 9.220257], [7.138355, 3.497922, 8.505408], [8.727826, 1.344933, 7.858531], [7.153765, 6.296114, 7.129734], [8.719792, 4.212292, 6.301014], [7.138028, 2.045869, 5.812246]]}}, {"cell": "Σ5(210) tilt boundary with one Ag", "site": "in place of one W, 0.3 Å from site 10, with like sites only 2.83 Å apart, 14 neighbours at 2.76–3.47 Å and the next at 4.22", "energy_from_the_grain_eV": -1.591, "k_mesh": [4, 5, 2], "energy_eV": -870553.9629568208, "stress_GPa": [[3.7745, -0.0571, -0.5926], [-0.0571, 4.4051, 0.4515], [-0.5926, 0.4515, -0.7834]], "total_site_moment_bohr_magnetons": 0.0, "start_made_by": "relaxation in the learned potential PET-OMat", "start_angstrom": {"symbols": ["W", "W", "W", "W", "W", "Ag", "W", "W", "W", "W", "W", "W", "W", "W", "W", "W", "W", "W", "W", "W", "W", "W", "W", "W", "W", "W", "W", "W", "W", "W", "W", "W", "W", "W", "W", "W", "W", "W", "W", "W", "W", "W", "W", "W", "W", "W", "W", "W", "W", "W", "W", "W", "W", "W", "W", "W", "W", "W", "W", "W", "W", "W", "W", "W", "W", "W", "W", "W", "W", "W", "W", "W", "W", "W", "W", "W", "W", "W", "W", "W", "W", "W", "W", "W"], "cell": [[9.5064, 0.0, 0.0], [0.0, 7.085652, 0.0], [0.0, 3.306638, 20.520443]], "positions": [[4.008872, 3.55787, 15.573584], [0.780647, 8.097487, 16.834399], [2.384437, 5.62127, 16.506341], [0.760333, 3.619537, 18.140312], [2.354184, 8.60286, 18.928539], [0.771851, 6.327657, 19.1069], [2.369943, 4.330077, 20.178757], [0.768207, 5.969045, 0.475586], [2.343475, 3.879574, 1.137166], [0.770218, 1.7639, 1.673757], [2.358356, 6.670267, 2.519011], [0.774393, 4.57487, 3.466805], [2.364911, 2.2201, 3.750143], [8.745604, 6.816525, 5.036363], [2.372422, 8.427905, 14.787729], [0.791351, 6.276611, 14.224967], [2.386142, 4.196549, 13.486748], [0.794126, 9.151582, 12.732948], [2.379682, 7.005381, 12.059702], [0.792556, 4.886949, 11.369566], [2.378015, 2.771281, 10.626028], [0.793465, 7.715766, 9.959304], [2.37656, 5.587831, 9.229599], [0.792169, 3.479441, 8.513005], [2.37841, 1.328861, 7.857975], [0.797148, 6.28107, 7.137297], [2.376334, 4.199013, 6.302159], [0.792004, 2.036786, 5.808716], [7.121097, 3.55787, 15.573584], [3.910826, 8.088092, 16.862493], [5.527593, 5.760622, 17.20767], [3.919848, 3.666981, 18.115273], [5.523418, 8.586756, 18.898941], [3.926818, 6.454375, 19.458087], [5.521407, 4.35425, 20.155713], [3.943598, 5.973224, 0.448294], [5.525051, 3.874566, 1.150122], [3.939921, 1.749436, 1.690703], [5.513533, 6.671659, 2.505851], [3.946377, 4.570379, 3.459774], [5.533847, 2.220738, 3.754373], [2.384366, 6.816525, 5.036363], [5.545204, 8.408155, 14.80711], [3.966875, 6.271514, 14.25012], [5.550348, 4.191553, 13.465567], [3.965664, 9.145267, 12.733265], [5.545369, 7.002824, 12.0596], [3.959351, 4.886032, 11.362432], [5.546665, 2.770004, 10.625652], [3.963273, 7.713739, 9.959514], [5.545756, 5.586133, 9.227559], [3.960858, 3.478411, 8.512147], [5.547326, 1.328316, 7.857424], [3.965591, 6.280612, 7.131015], [5.544551, 4.199771, 6.301537], [3.959218, 2.033118, 5.809265], [0.811785, 3.543364, 15.577208], [7.156867, 8.088092, 16.862493], [8.670748, 5.62127, 16.506341], [7.107218, 3.666981, 18.115273], [8.692652, 8.60286, 18.928539], [7.123283, 6.454375, 19.458087], [8.67287, 4.330077, 20.178757], [7.099215, 5.973224, 0.448294], [8.706627, 3.879574, 1.137166], [7.106915, 1.749436, 1.690703], [8.668709, 6.670267, 2.519011], [7.108808, 4.570379, 3.459774], [8.702782, 2.2201, 3.750143], [5.564985, 6.818968, 5.032299], [8.717986, 8.427905, 14.787729], [7.122226, 6.271514, 14.25012], [8.714553, 4.196549, 13.486748], [7.128988, 9.145267, 12.733265], [8.711056, 7.005381, 12.059702], [7.13216, 4.886032, 11.362432], [8.715314, 2.771281, 10.626028], [7.130057, 7.713739, 9.959514], [8.714951, 5.587831, 9.229599], [7.129879, 3.478411, 8.512147], [8.716242, 1.328861, 7.857975], [7.135104, 6.280612, 7.131015], [8.712768, 4.199013, 6.302159], [7.131189, 2.033118, 5.809265]]}, "relaxed_by_dft_angstrom": {"symbols": ["W", "W", "W", "W", "W", "Ag", "W", "W", "W", "W", "W", "W", "W", "W", "W", "W", "W", "W", "W", "W", "W", "W", "W", "W", "W", "W", "W", "W", "W", "W", "W", "W", "W", "W", "W", "W", "W", "W", "W", "W", "W", "W", "W", "W", "W", "W", "W", "W", "W", "W", "W", "W", "W", "W", "W", "W", "W", "W", "W", "W", "W", "W", "W", "W", "W", "W", "W", "W", "W", "W", "W", "W", "W", "W", "W", "W", "W", "W", "W", "W", "W", "W", "W", "W"], "cell": [[9.5064, 0.0, 0.0], [0.0, 7.085652, 0.0], [0.0, 3.306638, 20.520443]], "positions": [[4.015853, 3.557352, 15.565257], [0.763976, 8.030105, 16.856855], [2.403363, 5.617935, 16.433569], [0.698994, 3.590372, 18.144778], [2.3069, 8.59286, 18.917648], [0.715818, 6.309469, 19.147823], [2.312256, 4.309231, 20.168744], [0.696564, 5.941976, 0.474059], [2.27882, 3.860962, 1.131941], [0.706382, 1.745328, 1.658197], [2.235946, 6.656014, 2.524108], [0.742021, 4.543948, 3.463405], [2.34231, 2.215426, 3.753762], [8.871644, 6.805584, 5.018741], [2.385472, 8.474186, 14.796803], [0.808045, 6.314898, 14.234417], [2.402652, 4.213172, 13.470634], [0.819278, 9.158671, 12.733686], [2.408415, 7.022282, 12.065967], [0.825881, 4.905737, 11.364193], [2.412076, 2.785506, 10.62526], [0.830285, 7.729921, 9.959489], [2.412863, 5.602686, 9.228218], [0.829901, 3.494884, 8.513295], [2.423594, 1.34264, 7.861107], [0.85943, 6.296437, 7.138922], [2.406055, 4.212202, 6.29974], [0.827107, 2.044224, 5.812987], [7.171414, 3.556501, 15.552292], [3.905422, 8.083759, 16.885009], [5.501783, 5.732799, 17.225987], [3.871411, 3.65005, 18.124799], [5.474211, 8.566256, 18.91288], [3.87782, 6.429181, 19.457344], [5.459146, 4.335598, 20.163448], [3.872499, 5.947589, 0.459659], [5.462028, 3.854027, 1.158024], [3.87502, 1.720963, 1.697271], [5.396908, 6.650431, 2.516521], [3.908101, 4.54057, 3.468005], [5.512167, 2.215867, 3.755663], [2.511871, 6.812623, 5.027079], [5.560024, 8.45301, 14.818411], [3.979965, 6.31765, 14.255262], [5.573718, 4.221411, 13.480388], [3.989253, 9.158731, 12.736999], [5.574085, 7.018619, 12.070672], [3.993345, 4.905148, 11.363746], [5.580202, 2.787813, 10.631724], [4.000556, 7.728669, 9.961714], [5.580439, 5.600923, 9.224357], [3.999367, 3.494492, 8.509241], [5.592828, 1.344267, 7.858139], [4.029344, 6.295286, 7.133158], [5.575316, 4.215464, 6.299314], [3.994829, 2.040951, 5.811772], [0.832258, 3.538673, 15.564887], [7.125867, 8.061309, 16.886094], [8.668675, 5.616332, 16.443624], [7.025523, 3.637282, 18.117311], [8.645721, 8.58993, 18.915022], [7.068736, 6.419976, 19.450161], [8.606158, 4.303993, 20.165104], [7.029925, 5.943778, 0.458723], [8.636759, 3.858663, 1.129242], [7.044839, 1.719233, 1.696257], [8.557775, 6.645486, 2.522424], [7.07677, 4.536348, 3.460637], [8.693251, 2.209519, 3.75155], [5.700328, 6.818981, 5.016114], [8.734621, 8.473821, 14.799831], [7.146486, 6.31501, 14.256893], [8.744342, 4.214103, 13.467806], [7.156256, 9.157228, 12.734523], [8.741173, 7.022601, 12.064538], [7.162393, 4.905565, 11.364921], [8.749164, 2.785809, 10.624196], [7.166281, 7.728259, 9.961013], [8.749388, 5.603083, 9.22635], [7.166598, 3.494624, 8.510155], [8.761712, 1.342779, 7.859954], [7.196694, 6.297316, 7.137786], [8.745272, 4.21373, 6.297763], [7.167563, 2.045378, 5.80928]]}}], "run_times": ["r²SCAN equation of state in the DFT code (1 atoms): 12 s on 16 vCPUs (Intel Xeon).", "vibrations with the learned potential PET-OMat (128 atoms): 84 s on 16 vCPUs (AMD EPYC).", "search for sites, and vibrations, with the learned potential PET-OMat, 4 runs (84 to 128 atoms): 120 to 223 s each on 16 vCPUs (AMD EPYC, Intel Xeon).", "r²SCAN relaxation, 10 runs (84 to 128 atoms): 60 to 1,752 s each on 16 vCPUs (AMD EPYC, Intel Xeon).", "search for the boundary's structure with the learned potential PET-OMat, 3 runs (84 to 108 atoms): 39 to 58 s each on 16 vCPUs (AMD EPYC, Intel Xeon).", "r²SCAN relaxation, 4 runs (96 atoms): 114 to 291 s each on 60 vCPUs (AMD EPYC)."]}